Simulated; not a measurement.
{"series": "Quadrupole couplings: single H atoms in oxygen vacancies in amorphous In–Ga oxide (In:Ga = 1:1)", "what_changes": "the site", "about": "These values are gathered from the members' own records, and the series may have further members that aren't given here. A pair of members is compared in the methods that have both. The methods disagree on it if two put it in opposite orders, each by more than any stated margin, and it's otherwise too close to tell if one is within that margin. Signs are counted likewise. A percentage is null where the mean size is within the margin. Agreement between methods doesn't show that they're right.", "quantities": [{"quantity": "the size of ⁷¹Ga's C_Q at the nearest metal to an H on metal at charge −1 (with two electrons trapped on metals), in MHz", "methods_and_checks": ["Plane-wave PAW DFT in VASP 6.6.1, with the potentials In_d, Ga_d_GW, Zn, O and H, at 450 eV, in a periodic amorphous cell of about 72 metal atoms, made self-consistent at the one k-point (¼, ¼, ¼). Each run begins with a rough one in PBEsol, which in a charged cell gives a BRMIX warning, as it starts from neutral atoms. Every run is a single point at a structure that r²SCAN relaxed in our DFT code, in a cell that a learned potential had quenched. A defect's structure is a minimum from a search about one site. It needn't be the lowest there, nor its charge the stable one. The cell has one defect for about 100 O, and a uniform background cancels any charge. Its O are matched to the perfect film's by the least movement, which also names any vacant site, and a distance from the defect is from the nearest of that site and its H. r²SCAN and LAK are meta-GGAs, and HSE06 is a screened hybrid. A quadrupole coupling, as NMR sees it, is C_Q = eQV_zz/h, where V_zz is the largest principal value in size of the electric field gradient at the nucleus, with the atoms at rest and no spin. η is that tensor's asymmetry, from 0 to 1, and near 1 the sign of C_Q means little. Q is 2.85783 for ²H, −25.58 for ¹⁷O, 772 for ¹¹⁵In, 107 for ⁷¹Ga and 122 for ⁶⁷Zn, in mb (Pyykkö, Mol. Phys. 116, 1328, 2018), the last good to 8%. The cores are frozen, so their polarisation is left out. The atoms described are any H, any hydroxyl's O, the nearest metal to any H on metal and, where electrons are trapped, the nearby metal or pair of metals whose spheres gain most s electrons in r²SCAN. Beside an H, those must also match the metals that hold the electrons in our DFT code. If that leaves no O or no metal, the most changed one is added, which is that within 4 Å whose 1s level the defect moves most, up or down. In, Ga and Zn count as bonded to O within 2.65, 2.35 and 2.5 Å, and to H within 2.45, 2.2 and 2.25, and H to O within 1.3. Against PySCF's r²SCAN with all electrons in 11 small molecules, the gradients at In, Ga and Zn were on average 10 to 12% too small with the usual potentials, and 2 to 4% with semicore ones, which free the next s and p shells. With either they were about 4% too small at O, and 3% too large at H. In four cells of amorphous InGaZnO₄, semicore potentials raised In's by 10%, Ga's by 9% and Zn's by 4%. No value here is corrected for that. In five defects' cells with the usual potentials, a cutoff of 600 eV or four k-points moved an element's in r²SCAN by under 1% on average. No larger cell was tried, and no second code has repeated a film. Against seven measured couplings of Zn, Ga and O in crystalline oxides and hydroxides, r²SCAN's median miss was 20%, which misses our bar of 15%, LAK's 20% and HSE06's 18%. r²SCAN's were 20 to 26% too small at three Ga, 43% at the one Zn, and up to 17% too large at three O. With semicore potentials, which we tried afterwards, its median miss was 18%. We found none at In or H, or in a film."], "members": [{"member": "cell 1, site 124, Ga 36 (4 O and 1 H)", "note": "Its form is of a sort that in HSE06 is almost never as stable as charge +1, except in Ga-rich films with no In.", "r²SCAN": 13.3, "LAK": 13.3, "HSE06": 13.6}, {"member": "cell 1, site 140, Ga 47 (3 O and 1 H)", "note": "Its form leaves a lasting rearrangement of the film. Its form is of a sort that in HSE06 is almost never as stable as charge +1, except in Ga-rich films with no In.", "r²SCAN": 23.6, "LAK": 23.7, "HSE06": 23.9}, {"member": "cell 2, site 102, Ga 38 (4 O and 1 H)", "note": "Its form lies over another that a wider search found at its site. Its form is of a sort that in HSE06 is almost never as stable as charge +1, except in Ga-rich films with no In.", "r²SCAN": 15.5, "LAK": 15.8, "HSE06": 16.2}, {"member": "cell 2, site 133, Ga 50 (3 O and 1 H)", "note": "Its form is shallow in r²SCAN, and may ionise in a larger cell. Its form is of a sort that in HSE06 is almost never as stable as charge +1, except in Ga-rich films with no In.", "r²SCAN": 20.3, "LAK": 20.5, "HSE06": 21.4}, {"member": "cell 2, site 170, Ga 70 (3 O and 1 H)", "note": "Its form lies over another that a wider search found at its site. Its form is of a sort that in HSE06 is almost never as stable as charge +1, except in Ga-rich films with no In.", "r²SCAN": 9.1, "LAK": 8.9, "HSE06": 9.2}, {"member": "cell 3, site 111, Ga 54 (3 O and 1 H)", "note": "Its form lies over another that a wider search found at its site. Its form is of a sort that in HSE06 is almost never as stable as charge +1, except in Ga-rich films with no In.", "r²SCAN": 13.7, "LAK": 13.7, "HSE06": 14.5}, {"member": "cell 3, site 149, Ga 48 (3 O and 1 H)", "note": "Its form leaves a lasting rearrangement of the film. Its form lies over another that a wider search found at its site. Its form is of a sort that in HSE06 is almost never as stable as charge +1, except in Ga-rich films with no In.", "r²SCAN": 29.9, "LAK": 30.1, "HSE06": 30.9}, {"member": "cell 4, site 131, Ga 51 (3 O and 1 H)", "note": "Its form lies over another that a wider search found at its site. Its form is of a sort that in HSE06 is almost never as stable as charge +1, except in Ga-rich films with no In.", "r²SCAN": 23.8, "LAK": 23.7, "HSE06": 24.4}, {"member": "cell 4, site 91, Ga 52 (3 O and 1 H)", "note": "Its form is shallow in r²SCAN, and may ionise in a larger cell. Its form is of a sort that in HSE06 is almost never as stable as charge +1, except in Ga-rich films with no In.", "r²SCAN": 8.5, "LAK": 8.8, "HSE06": 8.9}, {"member": "cell 5, site 125, Ga 46 (3 O and 1 H)", "note": "Its form is shallow in r²SCAN, and may ionise in a larger cell. Its form lies over another that a wider search found at its site. Its form is of a sort that in HSE06 is almost never as stable as charge +1, except in Ga-rich films with no In.", "r²SCAN": 31.8, "LAK": 31.8, "HSE06": 32.7}, {"member": "cell 5, site 135, Ga 61 (3 O and 1 H)", "note": "Its form is shallow in r²SCAN, and may ionise in a larger cell. Its form leaves a lasting rearrangement of the film. Its form lies over another that a wider search found at its site. Its form is of a sort that in HSE06 is almost never as stable as charge +1, except in Ga-rich films with no In.", "r²SCAN": 31.0, "LAK": 31.0, "HSE06": 31.6}, {"member": "cell 6, site 109, Ga 63 (3 O and 1 H)", "note": "Its form leaves a lasting rearrangement of the film. Its form is of a sort that in HSE06 is almost never as stable as charge +1, except in Ga-rich films with no In.", "r²SCAN": 33.8, "LAK": 33.8, "HSE06": 34.5}, {"member": "cell 6, site 76, Ga 40 (4 O and 1 H)", "note": "Its form lies over another that a wider search found at its site. Its form is of a sort that in HSE06 is almost never as stable as charge +1, except in Ga-rich films with no In.", "r²SCAN": 19.9, "LAK": 20.0, "HSE06": 20.2}, {"member": "cell 7, site 116, Ga 68 (3 O and 1 H)", "note": "Its form leaves a lasting rearrangement of the film. Its form is of a sort that in HSE06 is almost never as stable as charge +1, except in Ga-rich films with no In.", "r²SCAN": 11.5, "LAK": 11.4, "HSE06": 11.7}, {"member": "cell 7, site 87, Ga 49 (3 O and 1 H)", "note": "Its form is shallow in r²SCAN, and may ionise in a larger cell. Its form leaves a lasting rearrangement of the film. Its form lies over another that a wider search found at its site. Its form is of a sort that in HSE06 is almost never as stable as charge +1, except in Ga-rich films with no In.", "r²SCAN": 13.5, "LAK": 13.4, "HSE06": 14.4}, {"member": "cell 7, site 87, from a later search, Ga 43 (4 O and 1 H)", "note": "Its form lies over another that a wider search found at its site. Its form is of a sort that in HSE06 is almost never as stable as charge +1, except in Ga-rich films with no In. Its form relaxes to another structure in HSE06.", "r²SCAN": 19.0, "LAK": 19.3, "HSE06": 19.5}, {"member": "cell 8, site 169, Ga 54 (3 O and 1 H)", "note": "Its form lies over another that a wider search found at its site. Its form is of a sort that in HSE06 is almost never as stable as charge +1, except in Ga-rich films with no In.", "r²SCAN": 18.3, "LAK": 19.1, "HSE06": 19.0}, {"member": "cell 8, site 73, Ga 62 (3 O and 1 H)", "note": "Its form is shallow in r²SCAN, and may ionise in a larger cell. Its form lies over another that a wider search found at its site. Its form is of a sort that in HSE06 is almost never as stable as charge +1, except in Ga-rich films with no In.", "r²SCAN": 21.6, "LAK": 21.5, "HSE06": 22.2}], "agreement": {"margin": 0.2, "all methods": {"on_each_member's_sign": {"agree": 18, "disagree": 0}, "on_each_pair's_order": {"agree": 148, "disagree": 0, "too_close_to_tell": 5}}, "LAK against r²SCAN": {"on_each_member's_sign": {"agree": 18, "disagree": 0}, "on_each_pair's_order": {"agree": 148, "disagree": 0, "too_close_to_tell": 5}, "mean_difference": 0.0944, "mean_absolute_difference_as_percent_of_the_mean_size": 0.8, "mean_absolute_difference_in_changes_between_members_as_percent_of_their_mean_size": 2.7}, "HSE06 against r²SCAN": {"on_each_member's_sign": {"agree": 18, "disagree": 0}, "on_each_pair's_order": {"agree": 150, "disagree": 0, "too_close_to_tell": 3}, "mean_difference": 0.594, "mean_absolute_difference_as_percent_of_the_mean_size": 3.0, "mean_absolute_difference_in_changes_between_members_as_percent_of_their_mean_size": 3.6}}}, {"quantity": "the size of ⁷¹Ga's C_Q at a metal with a share of the trapped electrons at charge −1 (with two electrons trapped on metals), in MHz", "methods_and_checks": ["Plane-wave PAW DFT in VASP 6.6.1, with the potentials In_d, Ga_d_GW, Zn, O and H, at 450 eV, in a periodic amorphous cell of about 72 metal atoms, made self-consistent at the one k-point (¼, ¼, ¼). Each run begins with a rough one in PBEsol, which in a charged cell gives a BRMIX warning, as it starts from neutral atoms. Every run is a single point at a structure that r²SCAN relaxed in our DFT code, in a cell that a learned potential had quenched. A defect's structure is a minimum from a search about one site. It needn't be the lowest there, nor its charge the stable one. The cell has one defect for about 100 O, and a uniform background cancels any charge. Its O are matched to the perfect film's by the least movement, which also names any vacant site, and a distance from the defect is from the nearest of that site and its H. r²SCAN and LAK are meta-GGAs, and HSE06 is a screened hybrid. A quadrupole coupling, as NMR sees it, is C_Q = eQV_zz/h, where V_zz is the largest principal value in size of the electric field gradient at the nucleus, with the atoms at rest and no spin. η is that tensor's asymmetry, from 0 to 1, and near 1 the sign of C_Q means little. Q is 2.85783 for ²H, −25.58 for ¹⁷O, 772 for ¹¹⁵In, 107 for ⁷¹Ga and 122 for ⁶⁷Zn, in mb (Pyykkö, Mol. Phys. 116, 1328, 2018), the last good to 8%. The cores are frozen, so their polarisation is left out. The atoms described are any H, any hydroxyl's O, the nearest metal to any H on metal and, where electrons are trapped, the nearby metal or pair of metals whose spheres gain most s electrons in r²SCAN. Beside an H, those must also match the metals that hold the electrons in our DFT code. If that leaves no O or no metal, the most changed one is added, which is that within 4 Å whose 1s level the defect moves most, up or down. In, Ga and Zn count as bonded to O within 2.65, 2.35 and 2.5 Å, and to H within 2.45, 2.2 and 2.25, and H to O within 1.3. Against PySCF's r²SCAN with all electrons in 11 small molecules, the gradients at In, Ga and Zn were on average 10 to 12% too small with the usual potentials, and 2 to 4% with semicore ones, which free the next s and p shells. With either they were about 4% too small at O, and 3% too large at H. In four cells of amorphous InGaZnO₄, semicore potentials raised In's by 10%, Ga's by 9% and Zn's by 4%. No value here is corrected for that. In five defects' cells with the usual potentials, a cutoff of 600 eV or four k-points moved an element's in r²SCAN by under 1% on average. No larger cell was tried, and no second code has repeated a film. Against seven measured couplings of Zn, Ga and O in crystalline oxides and hydroxides, r²SCAN's median miss was 20%, which misses our bar of 15%, LAK's 20% and HSE06's 18%. r²SCAN's were 20 to 26% too small at three Ga, 43% at the one Zn, and up to 17% too large at three O. With semicore potentials, which we tried afterwards, its median miss was 18%. We found none at In or H, or in a film."], "members": [{"member": "cell 1, site 124, Ga 38 (4 O)", "note": "Its form is of a sort that in HSE06 is almost never as stable as charge +1, except in Ga-rich films with no In.", "r²SCAN": 12.2, "LAK": 12.5, "HSE06": 12.7}, {"member": "cell 1, site 140, Ga 54 (3 O)", "note": "Its form leaves a lasting rearrangement of the film. Its form is of a sort that in HSE06 is almost never as stable as charge +1, except in Ga-rich films with no In.", "r²SCAN": 24.8, "LAK": 26.5, "HSE06": 25.5}, {"member": "cell 2, site 102, Ga 64 (3 O)", "note": "Its form lies over another that a wider search found at its site. Its form is of a sort that in HSE06 is almost never as stable as charge +1, except in Ga-rich films with no In.", "r²SCAN": 26.5, "LAK": 28.1, "HSE06": 27.6}, {"member": "cell 2, site 102, from a later search, Ga 38 (4 O)", "note": "Its form is shallow in r²SCAN, and may ionise in a larger cell. Its form lies over another that a wider search found at its site. Its form is of a sort that in HSE06 is almost never as stable as charge +1, except in Ga-rich films with no In. Its form relaxes to another structure in HSE06.", "r²SCAN": 20.9, "LAK": 22.4, "HSE06": 22.2}, {"member": "cell 2, site 170, from a later search, Ga 70 (3 O)", "note": "Its form is shallow in r²SCAN, and may ionise in a larger cell. Its form lies over another that a wider search found at its site. Its form is of a sort that in HSE06 is almost never as stable as charge +1, except in Ga-rich films with no In.", "r²SCAN": 19.5, "LAK": 20.9, "HSE06": 20.3}, {"member": "cell 3, site 111, Ga 66 (2 O)", "note": "Its form lies over another that a wider search found at its site. Its form is of a sort that in HSE06 is almost never as stable as charge +1, except in Ga-rich films with no In.", "r²SCAN": 52.8, "LAK": 54.0, "HSE06": 54.1}, {"member": "cell 3, site 111, from a later search, Ga 54 (3 O)", "note": "Its form is of a sort that in HSE06 is almost never as stable as charge +1, except in Ga-rich films with no In.", "r²SCAN": 25.2, "LAK": 25.9, "HSE06": 26.1}, {"member": "cell 3, site 111, from a later search, Ga 66 (3 O)", "note": "Its form is of a sort that in HSE06 is almost never as stable as charge +1, except in Ga-rich films with no In.", "r²SCAN": 35.1, "LAK": 36.0, "HSE06": 36.0}, {"member": "cell 3, site 149, Ga 68 (4 O)", "note": "Its form leaves a lasting rearrangement of the film. Its form lies over another that a wider search found at its site. Its form is of a sort that in HSE06 is almost never as stable as charge +1, except in Ga-rich films with no In.", "r²SCAN": 17.7, "LAK": 18.0, "HSE06": 18.3}, {"member": "cell 3, site 88, Ga 56 (4 O)", "note": "Its form is shallow in r²SCAN, and may ionise in a larger cell. Its form lies over another that a wider search found at its site. Its form is of a sort that in HSE06 is almost never as stable as charge +1, except in Ga-rich films with no In.", "r²SCAN": 17.5, "LAK": 17.6, "HSE06": 18.1}, {"member": "cell 4, site 131, from a later search, Ga 51 (3 O)", "note": "Its form is of a sort that in HSE06 is almost never as stable as charge +1, except in Ga-rich films with no In.", "r²SCAN": 13.2, "LAK": 14.5, "HSE06": 13.4}, {"member": "cell 5, site 122, Ga 42 (4 O)", "note": "Its form is shallow in r²SCAN, and may ionise in a larger cell. Its form is of a sort that in HSE06 is almost never as stable as charge +1, except in Ga-rich films with no In.", "r²SCAN": 21.9, "LAK": 24.2, "HSE06": 23.6}, {"member": "cell 5, site 122, Ga 66 (3 O)", "note": "Its form is shallow in r²SCAN, and may ionise in a larger cell. Its form is of a sort that in HSE06 is almost never as stable as charge +1, except in Ga-rich films with no In.", "r²SCAN": 28.0, "LAK": 29.9, "HSE06": 29.6}, {"member": "cell 5, site 135, Ga 40 (3 O)", "note": "Its form is shallow in r²SCAN, and may ionise in a larger cell. Its form leaves a lasting rearrangement of the film. Its form lies over another that a wider search found at its site. Its form is of a sort that in HSE06 is almost never as stable as charge +1, except in Ga-rich films with no In.", "r²SCAN": 29.5, "LAK": 31.2, "HSE06": 30.9}, {"member": "cell 6, site 109, Ga 48 (3 O)", "note": "Its form leaves a lasting rearrangement of the film. Its form is of a sort that in HSE06 is almost never as stable as charge +1, except in Ga-rich films with no In.", "r²SCAN": 24.3, "LAK": 26.0, "HSE06": 25.3}, {"member": "cell 6, site 76, Ga 50 (3 O)", "note": "Its form lies over another that a wider search found at its site. Its form is of a sort that in HSE06 is almost never as stable as charge +1, except in Ga-rich films with no In.", "r²SCAN": 12.2, "LAK": 11.1, "HSE06": 12.7}, {"member": "cell 7, site 116, Ga 39 (3 O)", "note": "Its form leaves a lasting rearrangement of the film. Its form is of a sort that in HSE06 is almost never as stable as charge +1, except in Ga-rich films with no In.", "r²SCAN": 25.6, "LAK": 27.1, "HSE06": 26.2}, {"member": "cell 7, site 74, Ga 64 (2 O and 1 H)", "note": "Its form is shallow in r²SCAN, and may ionise in a larger cell. Its form lies over another that a wider search found at its site. Its form is of a sort that in HSE06 is almost never as stable as charge +1, except in Ga-rich films with no In.", "r²SCAN": 16.0, "LAK": 17.8, "HSE06": 17.0}, {"member": "cell 7, site 74, from a later search, Ga 64 (3 O)", "note": "Its form lies over another that a wider search found at its site. Its form is of a sort that in HSE06 is almost never as stable as charge +1, except in Ga-rich films with no In.", "r²SCAN": 15.5, "LAK": 16.9, "HSE06": 15.7}, {"member": "cell 7, site 87, Ga 61 (3 O)", "note": "Its form is shallow in r²SCAN, and may ionise in a larger cell. Its form leaves a lasting rearrangement of the film. Its form lies over another that a wider search found at its site. Its form is of a sort that in HSE06 is almost never as stable as charge +1, except in Ga-rich films with no In.", "r²SCAN": 22.2, "LAK": 23.6, "HSE06": 23.5}, {"member": "cell 7, site 87, from a later search, Ga 49 (3 O)", "note": "Its form lies over another that a wider search found at its site. Its form is of a sort that in HSE06 is almost never as stable as charge +1, except in Ga-rich films with no In. Its form relaxes to another structure in HSE06.", "r²SCAN": 19.8, "LAK": 21.8, "HSE06": 20.5}, {"member": "cell 8, site 135, Ga 63 (2 O and 1 H)", "note": "Its form lies over another that a wider search found at its site. Its form is of a sort that in HSE06 is almost never as stable as charge +1, except in Ga-rich films with no In.", "r²SCAN": 15.0, "LAK": 16.6, "HSE06": 15.6}, {"member": "cell 8, site 169, Ga 52 (3 O)", "note": "Its form lies over another that a wider search found at its site. Its form is of a sort that in HSE06 is almost never as stable as charge +1, except in Ga-rich films with no In.", "r²SCAN": 29.8, "LAK": 31.6, "HSE06": 31.0}, {"member": "cell 8, site 73, from a later search, Ga 62 (4 O)", "note": "Its form is shallow in r²SCAN, and may ionise in a larger cell. Its form is of a sort that in HSE06 is almost never as stable as charge +1, except in Ga-rich films with no In.", "r²SCAN": 19.5, "LAK": 21.5, "HSE06": 20.0}], "agreement": {"margin": 0.2, "all methods": {"on_each_member's_sign": {"agree": 24, "disagree": 0}, "on_each_pair's_order": {"agree": 263, "disagree": 3, "too_close_to_tell": 10}}, "LAK against r²SCAN": {"on_each_member's_sign": {"agree": 24, "disagree": 0}, "on_each_pair's_order": {"agree": 268, "disagree": 2, "too_close_to_tell": 6}, "mean_difference": 1.29, "mean_absolute_difference_as_percent_of_the_mean_size": 6.1, "mean_absolute_difference_in_changes_between_members_as_percent_of_their_mean_size": 8.7}, "HSE06 against r²SCAN": {"on_each_member's_sign": {"agree": 24, "disagree": 0}, "on_each_pair's_order": {"agree": 267, "disagree": 0, "too_close_to_tell": 9}, "mean_difference": 0.883, "mean_absolute_difference_as_percent_of_the_mean_size": 3.9, "mean_absolute_difference_in_changes_between_members_as_percent_of_their_mean_size": 5.2}}}, {"quantity": "the size of ⁷¹Ga's C_Q at the nearest metal to an H on metal at charge +1, in MHz", "methods_and_checks": ["Plane-wave PAW DFT in VASP 6.6.1, with the potentials In_d, Ga_d_GW, Zn, O and H, at 450 eV, in a periodic amorphous cell of about 72 metal atoms, made self-consistent at the one k-point (¼, ¼, ¼). Each run begins with a rough one in PBEsol, which in a charged cell gives a BRMIX warning, as it starts from neutral atoms. Every run is a single point at a structure that r²SCAN relaxed in our DFT code, in a cell that a learned potential had quenched. A defect's structure is a minimum from a search about one site. It needn't be the lowest there, nor its charge the stable one. The cell has one defect for about 100 O, and a uniform background cancels any charge. Its O are matched to the perfect film's by the least movement, which also names any vacant site, and a distance from the defect is from the nearest of that site and its H. r²SCAN and LAK are meta-GGAs, and HSE06 is a screened hybrid. A quadrupole coupling, as NMR sees it, is C_Q = eQV_zz/h, where V_zz is the largest principal value in size of the electric field gradient at the nucleus, with the atoms at rest and no spin. η is that tensor's asymmetry, from 0 to 1, and near 1 the sign of C_Q means little. Q is 2.85783 for ²H, −25.58 for ¹⁷O, 772 for ¹¹⁵In, 107 for ⁷¹Ga and 122 for ⁶⁷Zn, in mb (Pyykkö, Mol. Phys. 116, 1328, 2018), the last good to 8%. The cores are frozen, so their polarisation is left out. The atoms described are any H, any hydroxyl's O, the nearest metal to any H on metal and, where electrons are trapped, the nearby metal or pair of metals whose spheres gain most s electrons in r²SCAN. Beside an H, those must also match the metals that hold the electrons in our DFT code. If that leaves no O or no metal, the most changed one is added, which is that within 4 Å whose 1s level the defect moves most, up or down. In, Ga and Zn count as bonded to O within 2.65, 2.35 and 2.5 Å, and to H within 2.45, 2.2 and 2.25, and H to O within 1.3. Against PySCF's r²SCAN with all electrons in 11 small molecules, the gradients at In, Ga and Zn were on average 10 to 12% too small with the usual potentials, and 2 to 4% with semicore ones, which free the next s and p shells. With either they were about 4% too small at O, and 3% too large at H. In four cells of amorphous InGaZnO₄, semicore potentials raised In's by 10%, Ga's by 9% and Zn's by 4%. No value here is corrected for that. In five defects' cells with the usual potentials, a cutoff of 600 eV or four k-points moved an element's in r²SCAN by under 1% on average. No larger cell was tried, and no second code has repeated a film. Against seven measured couplings of Zn, Ga and O in crystalline oxides and hydroxides, r²SCAN's median miss was 20%, which misses our bar of 15%, LAK's 20% and HSE06's 18%. r²SCAN's were 20 to 26% too small at three Ga, 43% at the one Zn, and up to 17% too large at three O. With semicore potentials, which we tried afterwards, its median miss was 18%. We found none at In or H, or in a film."], "members": [{"member": "cell 1, site 124, Ga 51 (4 O and 1 H)", "r²SCAN": 16.7, "LAK": 16.7, "HSE06": 17.2}, {"member": "cell 1, site 140, Ga 47 (3 O and 1 H)", "r²SCAN": 16.9, "LAK": 17.1, "HSE06": 17.1}, {"member": "cell 2, site 102, Ga 38 (4 O and 1 H)", "r²SCAN": 15.4, "LAK": 15.4, "HSE06": 15.6}, {"member": "cell 2, site 133, Ga 50 (3 O and 1 H)", "r²SCAN": 26.1, "LAK": 26.3, "HSE06": 26.8}, {"member": "cell 2, site 170, Ga 70 (3 O and 1 H)", "r²SCAN": 7.0, "LAK": 7.0, "HSE06": 7.4}, {"member": "cell 3, site 111, Ga 54 (3 O and 1 H)", "note": "Its form leaves a lasting rearrangement of the film.", "r²SCAN": 17.0, "LAK": 16.9, "HSE06": 17.6}, {"member": "cell 3, site 149, Ga 68 (4 O and 1 H)", "r²SCAN": 20.3, "LAK": 20.4, "HSE06": 21.3}, {"member": "cell 4, site 91, Ga 52 (4 O and 1 H)", "r²SCAN": 8.7, "LAK": 8.7, "HSE06": 9.2}, {"member": "cell 5, site 125, Ga 46 (3 O and 1 H)", "r²SCAN": 21.1, "LAK": 21.0, "HSE06": 22.5}, {"member": "cell 6, site 109, Ga 63 (3 O and 1 H)", "note": "Its form lies over another that a wider search found at its site.", "r²SCAN": 27.6, "LAK": 27.6, "HSE06": 28.3}, {"member": "cell 6, site 76, Ga 40 (4 O and 1 H)", "r²SCAN": 19.4, "LAK": 19.5, "HSE06": 19.9}, {"member": "cell 7, site 116, Ga 60 (3 O and 1 H)", "r²SCAN": 11.4, "LAK": 11.5, "HSE06": 12.2}, {"member": "cell 7, site 74, Ga 64 (3 O and 1 H)", "r²SCAN": 13.5, "LAK": 13.5, "HSE06": 13.8}, {"member": "cell 7, site 87, Ga 49 (3 O and 1 H)", "note": "Its form leaves a lasting rearrangement of the film.", "r²SCAN": 12.0, "LAK": 12.0, "HSE06": 12.9}, {"member": "cell 8, site 135, Ga 63 (4 O and 1 H)", "r²SCAN": 14.7, "LAK": 14.6, "HSE06": 15.1}, {"member": "cell 8, site 169, Ga 54 (3 O and 1 H)", "r²SCAN": 12.4, "LAK": 12.4, "HSE06": 12.5}, {"member": "cell 8, site 73, Ga 62 (4 O and 1 H)", "r²SCAN": 16.4, "LAK": 16.6, "HSE06": 16.6}], "agreement": {"margin": 0.2, "all methods": {"on_each_member's_sign": {"agree": 17, "disagree": 0}, "on_each_pair's_order": {"agree": 131, "disagree": 1, "too_close_to_tell": 4}}, "LAK against r²SCAN": {"on_each_member's_sign": {"agree": 17, "disagree": 0}, "on_each_pair's_order": {"agree": 132, "disagree": 0, "too_close_to_tell": 4}, "mean_difference": 0.0353, "mean_absolute_difference_as_percent_of_the_mean_size": 0.4, "mean_absolute_difference_in_changes_between_members_as_percent_of_their_mean_size": 1.7}, "HSE06 against r²SCAN": {"on_each_member's_sign": {"agree": 17, "disagree": 0}, "on_each_pair's_order": {"agree": 133, "disagree": 1, "too_close_to_tell": 2}, "mean_difference": 0.553, "mean_absolute_difference_as_percent_of_the_mean_size": 3.4, "mean_absolute_difference_in_changes_between_members_as_percent_of_their_mean_size": 6.1}}}, {"quantity": "the size of ²H's C_Q at an H on metal at charge −1 (with two electrons trapped on metals), in MHz", "methods_and_checks": ["Plane-wave PAW DFT in VASP 6.6.1, with the potentials In_d, Ga_d_GW, Zn, O and H, at 450 eV, in a periodic amorphous cell of about 72 metal atoms, made self-consistent at the one k-point (¼, ¼, ¼). Each run begins with a rough one in PBEsol, which in a charged cell gives a BRMIX warning, as it starts from neutral atoms. Every run is a single point at a structure that r²SCAN relaxed in our DFT code, in a cell that a learned potential had quenched. A defect's structure is a minimum from a search about one site. It needn't be the lowest there, nor its charge the stable one. The cell has one defect for about 100 O, and a uniform background cancels any charge. Its O are matched to the perfect film's by the least movement, which also names any vacant site, and a distance from the defect is from the nearest of that site and its H. r²SCAN and LAK are meta-GGAs, and HSE06 is a screened hybrid. A quadrupole coupling, as NMR sees it, is C_Q = eQV_zz/h, where V_zz is the largest principal value in size of the electric field gradient at the nucleus, with the atoms at rest and no spin. η is that tensor's asymmetry, from 0 to 1, and near 1 the sign of C_Q means little. Q is 2.85783 for ²H, −25.58 for ¹⁷O, 772 for ¹¹⁵In, 107 for ⁷¹Ga and 122 for ⁶⁷Zn, in mb (Pyykkö, Mol. Phys. 116, 1328, 2018), the last good to 8%. The cores are frozen, so their polarisation is left out. The atoms described are any H, any hydroxyl's O, the nearest metal to any H on metal and, where electrons are trapped, the nearby metal or pair of metals whose spheres gain most s electrons in r²SCAN. Beside an H, those must also match the metals that hold the electrons in our DFT code. If that leaves no O or no metal, the most changed one is added, which is that within 4 Å whose 1s level the defect moves most, up or down. In, Ga and Zn count as bonded to O within 2.65, 2.35 and 2.5 Å, and to H within 2.45, 2.2 and 2.25, and H to O within 1.3. Against PySCF's r²SCAN with all electrons in 11 small molecules, the gradients at In, Ga and Zn were on average 10 to 12% too small with the usual potentials, and 2 to 4% with semicore ones, which free the next s and p shells. With either they were about 4% too small at O, and 3% too large at H. In four cells of amorphous InGaZnO₄, semicore potentials raised In's by 10%, Ga's by 9% and Zn's by 4%. No value here is corrected for that. In five defects' cells with the usual potentials, a cutoff of 600 eV or four k-points moved an element's in r²SCAN by under 1% on average. No larger cell was tried, and no second code has repeated a film. Against seven measured couplings of Zn, Ga and O in crystalline oxides and hydroxides, r²SCAN's median miss was 20%, which misses our bar of 15%, LAK's 20% and HSE06's 18%. r²SCAN's were 20 to 26% too small at three Ga, 43% at the one Zn, and up to 17% too large at three O. With semicore potentials, which we tried afterwards, its median miss was 18%. We found none at In or H, or in a film."], "members": [{"member": "cell 1, site 124, H 179 (InGa)", "note": "Its form is of a sort that in HSE06 is almost never as stable as charge +1, except in Ga-rich films with no In.", "r²SCAN": 0.068, "LAK": 0.071, "HSE06": 0.07}, {"member": "cell 1, site 140, H 179 (InGa)", "note": "Its form leaves a lasting rearrangement of the film. Its form is of a sort that in HSE06 is almost never as stable as charge +1, except in Ga-rich films with no In.", "r²SCAN": 0.093, "LAK": 0.096, "HSE06": 0.094}, {"member": "cell 1, site 78, H 179 (In)", "note": "Its form is of a sort that in HSE06 is almost never as stable as charge +1, except in Ga-rich films with no In.", "r²SCAN": 0.049, "LAK": 0.05, "HSE06": 0.05}, {"member": "cell 2, site 102, H 179 (InGa)", "note": "Its form lies over another that a wider search found at its site. Its form is of a sort that in HSE06 is almost never as stable as charge +1, except in Ga-rich films with no In.", "r²SCAN": 0.075, "LAK": 0.078, "HSE06": 0.076}, {"member": "cell 2, site 102, from a later search, H 179 (In2)", "note": "Its form is shallow in r²SCAN, and may ionise in a larger cell. Its form lies over another that a wider search found at its site. Its form is of a sort that in HSE06 is almost never as stable as charge +1, except in Ga-rich films with no In. Its form relaxes to another structure in HSE06.", "r²SCAN": 0.045, "LAK": 0.047, "HSE06": 0.047}, {"member": "cell 2, site 133, H 179 (Ga2)", "note": "Its form is shallow in r²SCAN, and may ionise in a larger cell. Its form is of a sort that in HSE06 is almost never as stable as charge +1, except in Ga-rich films with no In.", "r²SCAN": 0.082, "LAK": 0.085, "HSE06": 0.085}, {"member": "cell 2, site 170, H 179 (InGa)", "note": "Its form lies over another that a wider search found at its site. Its form is of a sort that in HSE06 is almost never as stable as charge +1, except in Ga-rich films with no In.", "r²SCAN": 0.077, "LAK": 0.08, "HSE06": 0.078}, {"member": "cell 2, site 170, from a later search, H 179 (In)", "note": "Its form is shallow in r²SCAN, and may ionise in a larger cell. Its form lies over another that a wider search found at its site. Its form is of a sort that in HSE06 is almost never as stable as charge +1, except in Ga-rich films with no In.", "r²SCAN": 0.043, "LAK": 0.045, "HSE06": 0.044}, {"member": "cell 3, site 111, H 179 (InGa)", "note": "Its form lies over another that a wider search found at its site. Its form is of a sort that in HSE06 is almost never as stable as charge +1, except in Ga-rich films with no In.", "r²SCAN": 0.071, "LAK": 0.074, "HSE06": 0.073}, {"member": "cell 3, site 111, from a later search, H 179 (In2)", "note": "Its form is of a sort that in HSE06 is almost never as stable as charge +1, except in Ga-rich films with no In.", "r²SCAN": 0.042, "LAK": 0.045, "HSE06": 0.043}, {"member": "cell 3, site 149, H 179 (InGa)", "note": "Its form leaves a lasting rearrangement of the film. Its form lies over another that a wider search found at its site. Its form is of a sort that in HSE06 is almost never as stable as charge +1, except in Ga-rich films with no In.", "r²SCAN": 0.074, "LAK": 0.076, "HSE06": 0.075}, {"member": "cell 3, site 88, H 179 (In2)", "note": "Its form is shallow in r²SCAN, and may ionise in a larger cell. Its form lies over another that a wider search found at its site. Its form is of a sort that in HSE06 is almost never as stable as charge +1, except in Ga-rich films with no In.", "r²SCAN": 0.048, "LAK": 0.051, "HSE06": 0.05}, {"member": "cell 3, site 88, from a later search, H 179 (In2)", "note": "Its form is shallow in r²SCAN, and may ionise in a larger cell. Its form is of a sort that in HSE06 is almost never as stable as charge +1, except in Ga-rich films with no In.", "r²SCAN": 0.047, "LAK": 0.049, "HSE06": 0.049}, {"member": "cell 4, site 131, H 179 (Ga)", "note": "Its form lies over another that a wider search found at its site. Its form is of a sort that in HSE06 is almost never as stable as charge +1, except in Ga-rich films with no In.", "r²SCAN": 0.082, "LAK": 0.086, "HSE06": 0.083}, {"member": "cell 4, site 131, from a later search, H 179 (In)", "note": "Its form is of a sort that in HSE06 is almost never as stable as charge +1, except in Ga-rich films with no In.", "r²SCAN": 0.047, "LAK": 0.049, "HSE06": 0.048}, {"member": "cell 4, site 163, H 179 (In2)", "note": "Its form is shallow in r²SCAN, and may ionise in a larger cell. Its form lies over another that a wider search found at its site. Its form is of a sort that in HSE06 is almost never as stable as charge +1, except in Ga-rich films with no In.", "r²SCAN": 0.064, "LAK": 0.067, "HSE06": 0.066}, {"member": "cell 4, site 163, from a later search, H 179 (In)", "note": "Its form is of a sort that in HSE06 is almost never as stable as charge +1, except in Ga-rich films with no In.", "r²SCAN": 0.057, "LAK": 0.06, "HSE06": 0.057}, {"member": "cell 4, site 91, H 179 (InGa)", "note": "Its form is shallow in r²SCAN, and may ionise in a larger cell. Its form is of a sort that in HSE06 is almost never as stable as charge +1, except in Ga-rich films with no In.", "r²SCAN": 0.093, "LAK": 0.097, "HSE06": 0.096}, {"member": "cell 5, site 122, H 179 (In)", "note": "Its form is shallow in r²SCAN, and may ionise in a larger cell. Its form is of a sort that in HSE06 is almost never as stable as charge +1, except in Ga-rich films with no In.", "r²SCAN": 0.054, "LAK": 0.056, "HSE06": 0.055}, {"member": "cell 5, site 125, H 179 (Ga)", "note": "Its form is shallow in r²SCAN, and may ionise in a larger cell. Its form lies over another that a wider search found at its site. Its form is of a sort that in HSE06 is almost never as stable as charge +1, except in Ga-rich films with no In.", "r²SCAN": 0.077, "LAK": 0.08, "HSE06": 0.078}, {"member": "cell 5, site 135, H 179 (InGa)", "note": "Its form is shallow in r²SCAN, and may ionise in a larger cell. Its form leaves a lasting rearrangement of the film. Its form lies over another that a wider search found at its site. Its form is of a sort that in HSE06 is almost never as stable as charge +1, except in Ga-rich films with no In.", "r²SCAN": 0.062, "LAK": 0.065, "HSE06": 0.063}, {"member": "cell 6, site 109, H 179 (Ga)", "note": "Its form leaves a lasting rearrangement of the film. Its form is of a sort that in HSE06 is almost never as stable as charge +1, except in Ga-rich films with no In.", "r²SCAN": 0.075, "LAK": 0.078, "HSE06": 0.076}, {"member": "cell 6, site 76, H 179 (InGa)", "note": "Its form lies over another that a wider search found at its site. Its form is of a sort that in HSE06 is almost never as stable as charge +1, except in Ga-rich films with no In.", "r²SCAN": 0.073, "LAK": 0.076, "HSE06": 0.076}, {"member": "cell 6, site 79, H 179 (In2)", "note": "Its form is of a sort that in HSE06 is almost never as stable as charge +1, except in Ga-rich films with no In.", "r²SCAN": 0.085, "LAK": 0.088, "HSE06": 0.086}, {"member": "cell 7, site 116, H 179 (Ga2)", "note": "Its form leaves a lasting rearrangement of the film. Its form is of a sort that in HSE06 is almost never as stable as charge +1, except in Ga-rich films with no In.", "r²SCAN": 0.077, "LAK": 0.08, "HSE06": 0.079}, {"member": "cell 7, site 74, H 179 (InGa)", "note": "Its form is shallow in r²SCAN, and may ionise in a larger cell. Its form lies over another that a wider search found at its site. Its form is of a sort that in HSE06 is almost never as stable as charge +1, except in Ga-rich films with no In.", "r²SCAN": 0.055, "LAK": 0.057, "HSE06": 0.057}, {"member": "cell 7, site 74, from a later search, H 179 (In2)", "note": "Its form lies over another that a wider search found at its site. Its form is of a sort that in HSE06 is almost never as stable as charge +1, except in Ga-rich films with no In.", "r²SCAN": 0.045, "LAK": 0.047, "HSE06": 0.046}, {"member": "cell 7, site 87, H 179 (InGa)", "note": "Its form is shallow in r²SCAN, and may ionise in a larger cell. Its form leaves a lasting rearrangement of the film. Its form lies over another that a wider search found at its site. Its form is of a sort that in HSE06 is almost never as stable as charge +1, except in Ga-rich films with no In.", "r²SCAN": 0.085, "LAK": 0.088, "HSE06": 0.087}, {"member": "cell 7, site 87, from a later search, H 179 (InGa)", "note": "Its form lies over another that a wider search found at its site. Its form is of a sort that in HSE06 is almost never as stable as charge +1, except in Ga-rich films with no In. Its form relaxes to another structure in HSE06.", "r²SCAN": 0.044, "LAK": 0.046, "HSE06": 0.046}, {"member": "cell 8, site 135, H 179 (InGa)", "note": "Its form lies over another that a wider search found at its site. Its form is of a sort that in HSE06 is almost never as stable as charge +1, except in Ga-rich films with no In.", "r²SCAN": 0.092, "LAK": 0.096, "HSE06": 0.094}, {"member": "cell 8, site 169, H 179 (InGa)", "note": "Its form lies over another that a wider search found at its site. Its form is of a sort that in HSE06 is almost never as stable as charge +1, except in Ga-rich films with no In.", "r²SCAN": 0.06, "LAK": 0.062, "HSE06": 0.062}, {"member": "cell 8, site 73, H 179 (InGa)", "note": "Its form is shallow in r²SCAN, and may ionise in a larger cell. Its form lies over another that a wider search found at its site. Its form is of a sort that in HSE06 is almost never as stable as charge +1, except in Ga-rich films with no In.", "r²SCAN": 0.082, "LAK": 0.085, "HSE06": 0.083}, {"member": "cell 8, site 73, from a later search, H 179 (In)", "note": "Its form is shallow in r²SCAN, and may ionise in a larger cell. Its form is of a sort that in HSE06 is almost never as stable as charge +1, except in Ga-rich films with no In.", "r²SCAN": 0.058, "LAK": 0.06, "HSE06": 0.059}], "agreement": {"margin": 0.002, "all methods": {"on_each_member's_sign": {"agree": 33, "disagree": 0}, "on_each_pair's_order": {"agree": 468, "disagree": 0, "too_close_to_tell": 60}}, "LAK against r²SCAN": {"on_each_member's_sign": {"agree": 33, "disagree": 0}, "on_each_pair's_order": {"agree": 475, "disagree": 0, "too_close_to_tell": 53}, "mean_difference": 0.0027, "mean_absolute_difference_as_percent_of_the_mean_size": 4.1, "mean_absolute_difference_in_changes_between_members_as_percent_of_their_mean_size": 3.7}, "HSE06 against r²SCAN": {"on_each_member's_sign": {"agree": 33, "disagree": 0}, "on_each_pair's_order": {"agree": 473, "disagree": 0, "too_close_to_tell": 55}, "mean_difference": 0.00152, "mean_absolute_difference_as_percent_of_the_mean_size": 2.3, "mean_absolute_difference_in_changes_between_members_as_percent_of_their_mean_size": 3.9}}}, {"quantity": "the size of ²H's C_Q at an H on metal at charge +1, in MHz", "methods_and_checks": ["Plane-wave PAW DFT in VASP 6.6.1, with the potentials In_d, Ga_d_GW, Zn, O and H, at 450 eV, in a periodic amorphous cell of about 72 metal atoms, made self-consistent at the one k-point (¼, ¼, ¼). Each run begins with a rough one in PBEsol, which in a charged cell gives a BRMIX warning, as it starts from neutral atoms. Every run is a single point at a structure that r²SCAN relaxed in our DFT code, in a cell that a learned potential had quenched. A defect's structure is a minimum from a search about one site. It needn't be the lowest there, nor its charge the stable one. The cell has one defect for about 100 O, and a uniform background cancels any charge. Its O are matched to the perfect film's by the least movement, which also names any vacant site, and a distance from the defect is from the nearest of that site and its H. r²SCAN and LAK are meta-GGAs, and HSE06 is a screened hybrid. A quadrupole coupling, as NMR sees it, is C_Q = eQV_zz/h, where V_zz is the largest principal value in size of the electric field gradient at the nucleus, with the atoms at rest and no spin. η is that tensor's asymmetry, from 0 to 1, and near 1 the sign of C_Q means little. Q is 2.85783 for ²H, −25.58 for ¹⁷O, 772 for ¹¹⁵In, 107 for ⁷¹Ga and 122 for ⁶⁷Zn, in mb (Pyykkö, Mol. Phys. 116, 1328, 2018), the last good to 8%. The cores are frozen, so their polarisation is left out. The atoms described are any H, any hydroxyl's O, the nearest metal to any H on metal and, where electrons are trapped, the nearby metal or pair of metals whose spheres gain most s electrons in r²SCAN. Beside an H, those must also match the metals that hold the electrons in our DFT code. If that leaves no O or no metal, the most changed one is added, which is that within 4 Å whose 1s level the defect moves most, up or down. In, Ga and Zn count as bonded to O within 2.65, 2.35 and 2.5 Å, and to H within 2.45, 2.2 and 2.25, and H to O within 1.3. Against PySCF's r²SCAN with all electrons in 11 small molecules, the gradients at In, Ga and Zn were on average 10 to 12% too small with the usual potentials, and 2 to 4% with semicore ones, which free the next s and p shells. With either they were about 4% too small at O, and 3% too large at H. In four cells of amorphous InGaZnO₄, semicore potentials raised In's by 10%, Ga's by 9% and Zn's by 4%. No value here is corrected for that. In five defects' cells with the usual potentials, a cutoff of 600 eV or four k-points moved an element's in r²SCAN by under 1% on average. No larger cell was tried, and no second code has repeated a film. Against seven measured couplings of Zn, Ga and O in crystalline oxides and hydroxides, r²SCAN's median miss was 20%, which misses our bar of 15%, LAK's 20% and HSE06's 18%. r²SCAN's were 20 to 26% too small at three Ga, 43% at the one Zn, and up to 17% too large at three O. With semicore potentials, which we tried afterwards, its median miss was 18%. We found none at In or H, or in a film."], "members": [{"member": "cell 1, site 124, H 179 (InGa)", "r²SCAN": 0.074, "LAK": 0.077, "HSE06": 0.076}, {"member": "cell 1, site 140, H 179 (InGa)", "r²SCAN": 0.077, "LAK": 0.08, "HSE06": 0.079}, {"member": "cell 1, site 78, H 179 (In2)", "r²SCAN": 0.068, "LAK": 0.071, "HSE06": 0.07}, {"member": "cell 2, site 102, H 179 (InGa)", "r²SCAN": 0.061, "LAK": 0.063, "HSE06": 0.063}, {"member": "cell 2, site 133, H 179 (Ga2)", "r²SCAN": 0.076, "LAK": 0.08, "HSE06": 0.077}, {"member": "cell 2, site 170, H 179 (InGa)", "r²SCAN": 0.082, "LAK": 0.086, "HSE06": 0.084}, {"member": "cell 3, site 111, H 179 (InGa)", "note": "Its form leaves a lasting rearrangement of the film.", "r²SCAN": 0.081, "LAK": 0.084, "HSE06": 0.083}, {"member": "cell 3, site 149, H 179 (InGa)", "r²SCAN": 0.08, "LAK": 0.083, "HSE06": 0.083}, {"member": "cell 3, site 88, H 179 (In3)", "r²SCAN": 0.044, "LAK": 0.046, "HSE06": 0.045}, {"member": "cell 4, site 131, H 179 (In2)", "note": "Its form leaves a lasting rearrangement of the film.", "r²SCAN": 0.038, "LAK": 0.04, "HSE06": 0.04}, {"member": "cell 4, site 163, H 179 (In2)", "r²SCAN": 0.055, "LAK": 0.057, "HSE06": 0.057}, {"member": "cell 4, site 91, H 179 (InGa)", "r²SCAN": 0.057, "LAK": 0.059, "HSE06": 0.06}, {"member": "cell 5, site 122, H 179 (InGa)", "note": "Its form relaxes to another structure in HSE06.", "r²SCAN": 0.044, "LAK": 0.046, "HSE06": 0.046}, {"member": "cell 5, site 125, H 179 (Ga2)", "r²SCAN": 0.045, "LAK": 0.047, "HSE06": 0.047}, {"member": "cell 5, site 135, H 179 (In2)", "note": "Its form leaves a lasting rearrangement of the film.", "r²SCAN": 0.064, "LAK": 0.067, "HSE06": 0.065}, {"member": "cell 6, site 109, H 179 (Ga)", "note": "Its form lies over another that a wider search found at its site.", "r²SCAN": 0.078, "LAK": 0.082, "HSE06": 0.079}, {"member": "cell 6, site 76, H 179 (InGa)", "r²SCAN": 0.069, "LAK": 0.072, "HSE06": 0.071}, {"member": "cell 6, site 79, H 179 (In2)", "r²SCAN": 0.051, "LAK": 0.053, "HSE06": 0.053}, {"member": "cell 7, site 116, H 179 (Ga2)", "r²SCAN": 0.072, "LAK": 0.074, "HSE06": 0.075}, {"member": "cell 7, site 74, H 179 (InGa)", "r²SCAN": 0.067, "LAK": 0.07, "HSE06": 0.068}, {"member": "cell 7, site 87, H 179 (InGa)", "note": "Its form leaves a lasting rearrangement of the film.", "r²SCAN": 0.09, "LAK": 0.094, "HSE06": 0.093}, {"member": "cell 8, site 135, H 179 (InGa)", "r²SCAN": 0.044, "LAK": 0.046, "HSE06": 0.045}, {"member": "cell 8, site 169, H 179 (InGa)", "r²SCAN": 0.097, "LAK": 0.101, "HSE06": 0.098}, {"member": "cell 8, site 73, H 179 (InGa)", "r²SCAN": 0.053, "LAK": 0.056, "HSE06": 0.055}], "agreement": {"margin": 0.002, "all methods": {"on_each_member's_sign": {"agree": 24, "disagree": 0}, "on_each_pair's_order": {"agree": 251, "disagree": 0, "too_close_to_tell": 25}}, "LAK against r²SCAN": {"on_each_member's_sign": {"agree": 24, "disagree": 0}, "on_each_pair's_order": {"agree": 253, "disagree": 0, "too_close_to_tell": 23}, "mean_difference": 0.00279, "mean_absolute_difference_as_percent_of_the_mean_size": 4.3, "mean_absolute_difference_in_changes_between_members_as_percent_of_their_mean_size": 4.5}, "HSE06 against r²SCAN": {"on_each_member's_sign": {"agree": 24, "disagree": 0}, "on_each_pair's_order": {"agree": 253, "disagree": 0, "too_close_to_tell": 23}, "mean_difference": 0.00188, "mean_absolute_difference_as_percent_of_the_mean_size": 2.9, "mean_absolute_difference_in_changes_between_members_as_percent_of_their_mean_size": 3.8}}}, {"quantity": "the size of ¹¹⁵In's C_Q at a metal with a share of the trapped electrons at charge −1 (with two electrons trapped on metals), in MHz", "methods_and_checks": ["Plane-wave PAW DFT in VASP 6.6.1, with the potentials In_d, Ga_d_GW, Zn, O and H, at 450 eV, in a periodic amorphous cell of about 72 metal atoms, made self-consistent at the one k-point (¼, ¼, ¼). Each run begins with a rough one in PBEsol, which in a charged cell gives a BRMIX warning, as it starts from neutral atoms. Every run is a single point at a structure that r²SCAN relaxed in our DFT code, in a cell that a learned potential had quenched. A defect's structure is a minimum from a search about one site. It needn't be the lowest there, nor its charge the stable one. The cell has one defect for about 100 O, and a uniform background cancels any charge. Its O are matched to the perfect film's by the least movement, which also names any vacant site, and a distance from the defect is from the nearest of that site and its H. r²SCAN and LAK are meta-GGAs, and HSE06 is a screened hybrid. A quadrupole coupling, as NMR sees it, is C_Q = eQV_zz/h, where V_zz is the largest principal value in size of the electric field gradient at the nucleus, with the atoms at rest and no spin. η is that tensor's asymmetry, from 0 to 1, and near 1 the sign of C_Q means little. Q is 2.85783 for ²H, −25.58 for ¹⁷O, 772 for ¹¹⁵In, 107 for ⁷¹Ga and 122 for ⁶⁷Zn, in mb (Pyykkö, Mol. Phys. 116, 1328, 2018), the last good to 8%. The cores are frozen, so their polarisation is left out. The atoms described are any H, any hydroxyl's O, the nearest metal to any H on metal and, where electrons are trapped, the nearby metal or pair of metals whose spheres gain most s electrons in r²SCAN. Beside an H, those must also match the metals that hold the electrons in our DFT code. If that leaves no O or no metal, the most changed one is added, which is that within 4 Å whose 1s level the defect moves most, up or down. In, Ga and Zn count as bonded to O within 2.65, 2.35 and 2.5 Å, and to H within 2.45, 2.2 and 2.25, and H to O within 1.3. Against PySCF's r²SCAN with all electrons in 11 small molecules, the gradients at In, Ga and Zn were on average 10 to 12% too small with the usual potentials, and 2 to 4% with semicore ones, which free the next s and p shells. With either they were about 4% too small at O, and 3% too large at H. In four cells of amorphous InGaZnO₄, semicore potentials raised In's by 10%, Ga's by 9% and Zn's by 4%. No value here is corrected for that. In five defects' cells with the usual potentials, a cutoff of 600 eV or four k-points moved an element's in r²SCAN by under 1% on average. No larger cell was tried, and no second code has repeated a film. Against seven measured couplings of Zn, Ga and O in crystalline oxides and hydroxides, r²SCAN's median miss was 20%, which misses our bar of 15%, LAK's 20% and HSE06's 18%. r²SCAN's were 20 to 26% too small at three Ga, 43% at the one Zn, and up to 17% too large at three O. With semicore potentials, which we tried afterwards, its median miss was 18%. We found none at In or H, or in a film."], "members": [{"member": "cell 1, site 124, In 5 (3 O)", "note": "Its form is of a sort that in HSE06 is almost never as stable as charge +1, except in Ga-rich films with no In.", "r²SCAN": 421.0, "LAK": 431.0, "HSE06": 446.0}, {"member": "cell 1, site 140, In 26 (4 O)", "note": "Its form leaves a lasting rearrangement of the film. Its form is of a sort that in HSE06 is almost never as stable as charge +1, except in Ga-rich films with no In.", "r²SCAN": 230.0, "LAK": 242.0, "HSE06": 247.0}, {"member": "cell 1, site 78, In 0 (5 O)", "note": "Its form is of a sort that in HSE06 is almost never as stable as charge +1, except in Ga-rich films with no In.", "r²SCAN": 294.0, "LAK": 304.0, "HSE06": 311.0}, {"member": "cell 1, site 78, In 6 (4 O)", "note": "Its form is of a sort that in HSE06 is almost never as stable as charge +1, except in Ga-rich films with no In.", "r²SCAN": 299.0, "LAK": 303.0, "HSE06": 314.0}, {"member": "cell 2, site 102, from a later search, In 25 (5 O)", "note": "Its form is shallow in r²SCAN, and may ionise in a larger cell. Its form lies over another that a wider search found at its site. Its form is of a sort that in HSE06 is almost never as stable as charge +1, except in Ga-rich films with no In. Its form relaxes to another structure in HSE06.", "r²SCAN": 299.0, "LAK": 307.0, "HSE06": 321.0}, {"member": "cell 2, site 133, In 10 (5 O)", "note": "Its form is shallow in r²SCAN, and may ionise in a larger cell. Its form is of a sort that in HSE06 is almost never as stable as charge +1, except in Ga-rich films with no In.", "r²SCAN": 184.0, "LAK": 198.0, "HSE06": 206.0}, {"member": "cell 2, site 133, In 12 (5 O)", "note": "Its form is shallow in r²SCAN, and may ionise in a larger cell. Its form is of a sort that in HSE06 is almost never as stable as charge +1, except in Ga-rich films with no In.", "r²SCAN": 163.0, "LAK": 155.0, "HSE06": 172.0}, {"member": "cell 2, site 170, In 11 (3 O and 1 H)", "note": "Its form lies over another that a wider search found at its site. Its form is of a sort that in HSE06 is almost never as stable as charge +1, except in Ga-rich films with no In.", "r²SCAN": 271.0, "LAK": 278.0, "HSE06": 286.0}, {"member": "cell 2, site 170, In 5 (3 O)", "note": "Its form lies over another that a wider search found at its site. Its form is of a sort that in HSE06 is almost never as stable as charge +1, except in Ga-rich films with no In.", "r²SCAN": 324.0, "LAK": 325.0, "HSE06": 340.0}, {"member": "cell 2, site 170, from a later search, In 11 (3 O)", "note": "Its form is shallow in r²SCAN, and may ionise in a larger cell. Its form lies over another that a wider search found at its site. Its form is of a sort that in HSE06 is almost never as stable as charge +1, except in Ga-rich films with no In.", "r²SCAN": 323.0, "LAK": 337.0, "HSE06": 345.0}, {"member": "cell 3, site 149, In 19 (4 O)", "note": "Its form leaves a lasting rearrangement of the film. Its form lies over another that a wider search found at its site. Its form is of a sort that in HSE06 is almost never as stable as charge +1, except in Ga-rich films with no In.", "r²SCAN": 399.0, "LAK": 417.0, "HSE06": 425.0}, {"member": "cell 3, site 88, In 8 (4 O)", "note": "Its form is shallow in r²SCAN, and may ionise in a larger cell. Its form lies over another that a wider search found at its site. Its form is of a sort that in HSE06 is almost never as stable as charge +1, except in Ga-rich films with no In.", "r²SCAN": 354.0, "LAK": 368.0, "HSE06": 383.0}, {"member": "cell 3, site 88, from a later search, In 2 (4 O)", "note": "Its form is shallow in r²SCAN, and may ionise in a larger cell. Its form is of a sort that in HSE06 is almost never as stable as charge +1, except in Ga-rich films with no In.", "r²SCAN": 345.0, "LAK": 347.0, "HSE06": 365.0}, {"member": "cell 3, site 88, from a later search, In 8 (4 O)", "note": "Its form is shallow in r²SCAN, and may ionise in a larger cell. Its form is of a sort that in HSE06 is almost never as stable as charge +1, except in Ga-rich films with no In.", "r²SCAN": 376.0, "LAK": 390.0, "HSE06": 404.0}, {"member": "cell 4, site 131, In 29 (4 O)", "note": "Its form lies over another that a wider search found at its site. Its form is of a sort that in HSE06 is almost never as stable as charge +1, except in Ga-rich films with no In.", "r²SCAN": 221.0, "LAK": 225.0, "HSE06": 235.0}, {"member": "cell 4, site 131, In 7 (2 O)", "note": "Its form lies over another that a wider search found at its site. Its form is of a sort that in HSE06 is almost never as stable as charge +1, except in Ga-rich films with no In.", "r²SCAN": 503.0, "LAK": 508.0, "HSE06": 532.0}, {"member": "cell 4, site 131, from a later search, In 29 (4 O and 1 H)", "note": "Its form is of a sort that in HSE06 is almost never as stable as charge +1, except in Ga-rich films with no In.", "r²SCAN": 291.0, "LAK": 288.0, "HSE06": 304.0}, {"member": "cell 4, site 163, In 2 (2 O)", "note": "Its form is shallow in r²SCAN, and may ionise in a larger cell. Its form lies over another that a wider search found at its site. Its form is of a sort that in HSE06 is almost never as stable as charge +1, except in Ga-rich films with no In.", "r²SCAN": 391.0, "LAK": 392.0, "HSE06": 410.0}, {"member": "cell 4, site 163, from a later search, In 2 (4 O)", "note": "Its form is of a sort that in HSE06 is almost never as stable as charge +1, except in Ga-rich films with no In.", "r²SCAN": 390.0, "LAK": 396.0, "HSE06": 410.0}, {"member": "cell 4, site 163, from a later search, In 4 (3 O)", "note": "Its form is of a sort that in HSE06 is almost never as stable as charge +1, except in Ga-rich films with no In.", "r²SCAN": 258.0, "LAK": 271.0, "HSE06": 273.0}, {"member": "cell 4, site 91, In 15 (4 O)", "note": "Its form is shallow in r²SCAN, and may ionise in a larger cell. Its form is of a sort that in HSE06 is almost never as stable as charge +1, except in Ga-rich films with no In.", "r²SCAN": 180.0, "LAK": 185.0, "HSE06": 192.0}, {"member": "cell 4, site 91, In 17 (5 O)", "note": "Its form is shallow in r²SCAN, and may ionise in a larger cell. Its form is of a sort that in HSE06 is almost never as stable as charge +1, except in Ga-rich films with no In.", "r²SCAN": 122.0, "LAK": 133.0, "HSE06": 135.0}, {"member": "cell 5, site 125, In 23 (3 O)", "note": "Its form is shallow in r²SCAN, and may ionise in a larger cell. Its form lies over another that a wider search found at its site. Its form is of a sort that in HSE06 is almost never as stable as charge +1, except in Ga-rich films with no In.", "r²SCAN": 257.0, "LAK": 275.0, "HSE06": 275.0}, {"member": "cell 5, site 125, In 5 (4 O)", "note": "Its form is shallow in r²SCAN, and may ionise in a larger cell. Its form lies over another that a wider search found at its site. Its form is of a sort that in HSE06 is almost never as stable as charge +1, except in Ga-rich films with no In.", "r²SCAN": 227.0, "LAK": 219.0, "HSE06": 233.0}, {"member": "cell 6, site 109, In 31 (4 O)", "note": "Its form leaves a lasting rearrangement of the film. Its form is of a sort that in HSE06 is almost never as stable as charge +1, except in Ga-rich films with no In.", "r²SCAN": 211.0, "LAK": 219.0, "HSE06": 227.0}, {"member": "cell 6, site 76, In 26 (4 O)", "note": "Its form lies over another that a wider search found at its site. Its form is of a sort that in HSE06 is almost never as stable as charge +1, except in Ga-rich films with no In.", "r²SCAN": 230.0, "LAK": 238.0, "HSE06": 248.0}, {"member": "cell 6, site 79, In 34 (3 O)", "note": "Its form is of a sort that in HSE06 is almost never as stable as charge +1, except in Ga-rich films with no In.", "r²SCAN": 129.0, "LAK": 137.0, "HSE06": 137.0}, {"member": "cell 6, site 79, In 8 (3 O)", "note": "Its form is of a sort that in HSE06 is almost never as stable as charge +1, except in Ga-rich films with no In.", "r²SCAN": 236.0, "LAK": 249.0, "HSE06": 252.0}, {"member": "cell 7, site 116, In 1 (3 O)", "note": "Its form leaves a lasting rearrangement of the film. Its form is of a sort that in HSE06 is almost never as stable as charge +1, except in Ga-rich films with no In.", "r²SCAN": 220.0, "LAK": 227.0, "HSE06": 239.0}, {"member": "cell 7, site 74, In 25 (5 O)", "note": "Its form is shallow in r²SCAN, and may ionise in a larger cell. Its form lies over another that a wider search found at its site. Its form is of a sort that in HSE06 is almost never as stable as charge +1, except in Ga-rich films with no In.", "r²SCAN": 357.0, "LAK": 367.0, "HSE06": 380.0}, {"member": "cell 7, site 74, from a later search, In 6 (3 O)", "note": "Its form lies over another that a wider search found at its site. Its form is of a sort that in HSE06 is almost never as stable as charge +1, except in Ga-rich films with no In.", "r²SCAN": 373.0, "LAK": 378.0, "HSE06": 392.0}, {"member": "cell 7, site 87, In 16 (5 O)", "note": "Its form is shallow in r²SCAN, and may ionise in a larger cell. Its form leaves a lasting rearrangement of the film. Its form lies over another that a wider search found at its site. Its form is of a sort that in HSE06 is almost never as stable as charge +1, except in Ga-rich films with no In.", "r²SCAN": 190.0, "LAK": 202.0, "HSE06": 211.0}, {"member": "cell 7, site 87, from a later search, In 10 (4 O and 1 H)", "note": "Its form lies over another that a wider search found at its site. Its form is of a sort that in HSE06 is almost never as stable as charge +1, except in Ga-rich films with no In. Its form relaxes to another structure in HSE06.", "r²SCAN": 246.0, "LAK": 260.0, "HSE06": 265.0}, {"member": "cell 8, site 135, In 11 (4 O)", "note": "Its form lies over another that a wider search found at its site. Its form is of a sort that in HSE06 is almost never as stable as charge +1, except in Ga-rich films with no In.", "r²SCAN": 364.0, "LAK": 373.0, "HSE06": 387.0}, {"member": "cell 8, site 73, In 16 (2 O)", "note": "Its form is shallow in r²SCAN, and may ionise in a larger cell. Its form lies over another that a wider search found at its site. Its form is of a sort that in HSE06 is almost never as stable as charge +1, except in Ga-rich films with no In.", "r²SCAN": 365.0, "LAK": 360.0, "HSE06": 376.0}, {"member": "cell 8, site 73, from a later search, In 12 (5 O)", "note": "Its form is shallow in r²SCAN, and may ionise in a larger cell. Its form is of a sort that in HSE06 is almost never as stable as charge +1, except in Ga-rich films with no In.", "r²SCAN": 295.0, "LAK": 299.0, "HSE06": 314.0}], "agreement": {"margin": 2.0, "all methods": {"on_each_member's_sign": {"agree": 36, "disagree": 0}, "on_each_pair's_order": {"agree": 612, "disagree": 6, "too_close_to_tell": 12}}, "LAK against r²SCAN": {"on_each_member's_sign": {"agree": 36, "disagree": 0}, "on_each_pair's_order": {"agree": 614, "disagree": 4, "too_close_to_tell": 12}, "mean_difference": 7.36, "mean_absolute_difference_as_percent_of_the_mean_size": 3.0, "mean_absolute_difference_in_changes_between_members_as_percent_of_their_mean_size": 7.2}, "HSE06 against r²SCAN": {"on_each_member's_sign": {"agree": 36, "disagree": 0}, "on_each_pair's_order": {"agree": 615, "disagree": 4, "too_close_to_tell": 11}, "mean_difference": 18.2, "mean_absolute_difference_as_percent_of_the_mean_size": 6.3, "mean_absolute_difference_in_changes_between_members_as_percent_of_their_mean_size": 6.3}}}, {"quantity": "the size of ¹⁷O's C_Q at the most changed O within 4 Å at charge −1 (with two electrons trapped on metals), in MHz", "methods_and_checks": ["Plane-wave PAW DFT in VASP 6.6.1, with the potentials In_d, Ga_d_GW, Zn, O and H, at 450 eV, in a periodic amorphous cell of about 72 metal atoms, made self-consistent at the one k-point (¼, ¼, ¼). Each run begins with a rough one in PBEsol, which in a charged cell gives a BRMIX warning, as it starts from neutral atoms. Every run is a single point at a structure that r²SCAN relaxed in our DFT code, in a cell that a learned potential had quenched. A defect's structure is a minimum from a search about one site. It needn't be the lowest there, nor its charge the stable one. The cell has one defect for about 100 O, and a uniform background cancels any charge. Its O are matched to the perfect film's by the least movement, which also names any vacant site, and a distance from the defect is from the nearest of that site and its H. r²SCAN and LAK are meta-GGAs, and HSE06 is a screened hybrid. A quadrupole coupling, as NMR sees it, is C_Q = eQV_zz/h, where V_zz is the largest principal value in size of the electric field gradient at the nucleus, with the atoms at rest and no spin. η is that tensor's asymmetry, from 0 to 1, and near 1 the sign of C_Q means little. Q is 2.85783 for ²H, −25.58 for ¹⁷O, 772 for ¹¹⁵In, 107 for ⁷¹Ga and 122 for ⁶⁷Zn, in mb (Pyykkö, Mol. Phys. 116, 1328, 2018), the last good to 8%. The cores are frozen, so their polarisation is left out. The atoms described are any H, any hydroxyl's O, the nearest metal to any H on metal and, where electrons are trapped, the nearby metal or pair of metals whose spheres gain most s electrons in r²SCAN. Beside an H, those must also match the metals that hold the electrons in our DFT code. If that leaves no O or no metal, the most changed one is added, which is that within 4 Å whose 1s level the defect moves most, up or down. In, Ga and Zn count as bonded to O within 2.65, 2.35 and 2.5 Å, and to H within 2.45, 2.2 and 2.25, and H to O within 1.3. Against PySCF's r²SCAN with all electrons in 11 small molecules, the gradients at In, Ga and Zn were on average 10 to 12% too small with the usual potentials, and 2 to 4% with semicore ones, which free the next s and p shells. With either they were about 4% too small at O, and 3% too large at H. In four cells of amorphous InGaZnO₄, semicore potentials raised In's by 10%, Ga's by 9% and Zn's by 4%. No value here is corrected for that. In five defects' cells with the usual potentials, a cutoff of 600 eV or four k-points moved an element's in r²SCAN by under 1% on average. No larger cell was tried, and no second code has repeated a film. Against seven measured couplings of Zn, Ga and O in crystalline oxides and hydroxides, r²SCAN's median miss was 20%, which misses our bar of 15%, LAK's 20% and HSE06's 18%. r²SCAN's were 20 to 26% too small at three Ga, 43% at the one Zn, and up to 17% too large at three O. With semicore potentials, which we tried afterwards, its median miss was 18%. We found none at In or H, or in a film."], "members": [{"member": "cell 1, site 124, O 146 (InGa2)", "note": "Its form is of a sort that in HSE06 is almost never as stable as charge +1, except in Ga-rich films with no In.", "r²SCAN": 5.76, "LAK": 5.4, "HSE06": 5.97}, {"member": "cell 1, site 140, O 174 (InGa2)", "note": "Its form leaves a lasting rearrangement of the film. Its form is of a sort that in HSE06 is almost never as stable as charge +1, except in Ga-rich films with no In.", "r²SCAN": 4.57, "LAK": 4.28, "HSE06": 4.68}, {"member": "cell 1, site 78, O 86 (In3Ga)", "note": "Its form is of a sort that in HSE06 is almost never as stable as charge +1, except in Ga-rich films with no In.", "r²SCAN": 2.26, "LAK": 2.09, "HSE06": 2.4}, {"member": "cell 2, site 102, O 102 (InGa2)", "note": "Its form lies over another that a wider search found at its site. Its form is of a sort that in HSE06 is almost never as stable as charge +1, except in Ga-rich films with no In.", "r²SCAN": 2.29, "LAK": 2.17, "HSE06": 2.35}, {"member": "cell 2, site 102, from a later search, O 127 (In3Ga)", "note": "Its form is shallow in r²SCAN, and may ionise in a larger cell. Its form lies over another that a wider search found at its site. Its form is of a sort that in HSE06 is almost never as stable as charge +1, except in Ga-rich films with no In. Its form relaxes to another structure in HSE06.", "r²SCAN": 2.85, "LAK": 2.84, "HSE06": 3.09}, {"member": "cell 2, site 133, O 147 (In3Ga)", "note": "Its form is shallow in r²SCAN, and may ionise in a larger cell. Its form is of a sort that in HSE06 is almost never as stable as charge +1, except in Ga-rich films with no In.", "r²SCAN": 1.55, "LAK": 1.58, "HSE06": 1.67}, {"member": "cell 2, site 170, O 89 (In2Ga)", "note": "Its form lies over another that a wider search found at its site. Its form is of a sort that in HSE06 is almost never as stable as charge +1, except in Ga-rich films with no In.", "r²SCAN": 4.67, "LAK": 4.34, "HSE06": 4.89}, {"member": "cell 2, site 170, from a later search, O 149 (In2Ga)", "note": "Its form is shallow in r²SCAN, and may ionise in a larger cell. Its form lies over another that a wider search found at its site. Its form is of a sort that in HSE06 is almost never as stable as charge +1, except in Ga-rich films with no In.", "r²SCAN": 4.33, "LAK": 4.1, "HSE06": 4.55}, {"member": "cell 3, site 111, O 165 (InGa2)", "note": "Its form lies over another that a wider search found at its site. Its form is of a sort that in HSE06 is almost never as stable as charge +1, except in Ga-rich films with no In.", "r²SCAN": 5.23, "LAK": 4.88, "HSE06": 5.47}, {"member": "cell 3, site 111, from a later search, O 152 (In3Ga)", "note": "Its form is of a sort that in HSE06 is almost never as stable as charge +1, except in Ga-rich films with no In.", "r²SCAN": 3.4, "LAK": 3.28, "HSE06": 3.48}, {"member": "cell 3, site 149, O 106 (In2Ga)", "note": "Its form leaves a lasting rearrangement of the film. Its form lies over another that a wider search found at its site. Its form is of a sort that in HSE06 is almost never as stable as charge +1, except in Ga-rich films with no In.", "r²SCAN": 4.23, "LAK": 4.05, "HSE06": 4.36}, {"member": "cell 3, site 88, O 178 (In4)", "note": "Its form is shallow in r²SCAN, and may ionise in a larger cell. Its form lies over another that a wider search found at its site. Its form is of a sort that in HSE06 is almost never as stable as charge +1, except in Ga-rich films with no In.", "r²SCAN": 1.53, "LAK": 1.4, "HSE06": 1.66}, {"member": "cell 3, site 88, from a later search, O 128 (In2Ga)", "note": "Its form is shallow in r²SCAN, and may ionise in a larger cell. Its form is of a sort that in HSE06 is almost never as stable as charge +1, except in Ga-rich films with no In.", "r²SCAN": 4.18, "LAK": 3.83, "HSE06": 4.45}, {"member": "cell 4, site 131, O 100 (In3)", "note": "Its form lies over another that a wider search found at its site. Its form is of a sort that in HSE06 is almost never as stable as charge +1, except in Ga-rich films with no In.", "r²SCAN": 4.38, "LAK": 3.95, "HSE06": 4.66}, {"member": "cell 4, site 131, from a later search, O 80 (In2Ga)", "note": "Its form is of a sort that in HSE06 is almost never as stable as charge +1, except in Ga-rich films with no In.", "r²SCAN": 5.22, "LAK": 4.84, "HSE06": 5.45}, {"member": "cell 4, site 163, O 142 (InGa2)", "note": "Its form is shallow in r²SCAN, and may ionise in a larger cell. Its form lies over another that a wider search found at its site. Its form is of a sort that in HSE06 is almost never as stable as charge +1, except in Ga-rich films with no In.", "r²SCAN": 5.05, "LAK": 4.84, "HSE06": 5.29}, {"member": "cell 4, site 163, from a later search, O 157 (In3)", "note": "Its form is of a sort that in HSE06 is almost never as stable as charge +1, except in Ga-rich films with no In.", "r²SCAN": 4.24, "LAK": 3.8, "HSE06": 4.53}, {"member": "cell 4, site 91, O 115 (In4)", "note": "Its form is shallow in r²SCAN, and may ionise in a larger cell. Its form is of a sort that in HSE06 is almost never as stable as charge +1, except in Ga-rich films with no In.", "r²SCAN": 2.38, "LAK": 2.2, "HSE06": 2.45}, {"member": "cell 5, site 122, O 125 (In2Ga)", "note": "Its form is shallow in r²SCAN, and may ionise in a larger cell. Its form is of a sort that in HSE06 is almost never as stable as charge +1, except in Ga-rich films with no In.", "r²SCAN": 4.27, "LAK": 3.97, "HSE06": 4.55}, {"member": "cell 5, site 125, O 165 (In2Ga)", "note": "Its form is shallow in r²SCAN, and may ionise in a larger cell. Its form lies over another that a wider search found at its site. Its form is of a sort that in HSE06 is almost never as stable as charge +1, except in Ga-rich films with no In.", "r²SCAN": 4.13, "LAK": 3.86, "HSE06": 4.27}, {"member": "cell 5, site 135, O 160 (In2Ga2)", "note": "Its form is shallow in r²SCAN, and may ionise in a larger cell. Its form leaves a lasting rearrangement of the film. Its form lies over another that a wider search found at its site. Its form is of a sort that in HSE06 is almost never as stable as charge +1, except in Ga-rich films with no In.", "r²SCAN": 2.19, "LAK": 1.99, "HSE06": 2.34}, {"member": "cell 6, site 109, O 162 (In2Ga2)", "note": "Its form leaves a lasting rearrangement of the film. Its form is of a sort that in HSE06 is almost never as stable as charge +1, except in Ga-rich films with no In.", "r²SCAN": 2.27, "LAK": 2.19, "HSE06": 2.32}, {"member": "cell 6, site 76, O 147 (In3Ga)", "note": "Its form lies over another that a wider search found at its site. Its form is of a sort that in HSE06 is almost never as stable as charge +1, except in Ga-rich films with no In.", "r²SCAN": 3.13, "LAK": 2.95, "HSE06": 3.24}, {"member": "cell 6, site 79, O 117 (In2Ga)", "note": "Its form is of a sort that in HSE06 is almost never as stable as charge +1, except in Ga-rich films with no In.", "r²SCAN": 4.85, "LAK": 4.54, "HSE06": 5.07}, {"member": "cell 7, site 116, O 151 (Ga4)", "note": "Its form leaves a lasting rearrangement of the film. Its form is of a sort that in HSE06 is almost never as stable as charge +1, except in Ga-rich films with no In.", "r²SCAN": 3.51, "LAK": 3.41, "HSE06": 3.56}, {"member": "cell 7, site 74, O 122 (InGa2)", "note": "Its form is shallow in r²SCAN, and may ionise in a larger cell. Its form lies over another that a wider search found at its site. Its form is of a sort that in HSE06 is almost never as stable as charge +1, except in Ga-rich films with no In.", "r²SCAN": 5.37, "LAK": 5.17, "HSE06": 5.59}, {"member": "cell 7, site 74, from a later search, O 96 (In3)", "note": "Its form lies over another that a wider search found at its site. Its form is of a sort that in HSE06 is almost never as stable as charge +1, except in Ga-rich films with no In.", "r²SCAN": 3.34, "LAK": 3.06, "HSE06": 3.53}, {"member": "cell 7, site 87, O 97 (InGa2)", "note": "Its form is shallow in r²SCAN, and may ionise in a larger cell. Its form leaves a lasting rearrangement of the film. Its form lies over another that a wider search found at its site. Its form is of a sort that in HSE06 is almost never as stable as charge +1, except in Ga-rich films with no In.", "r²SCAN": 5.05, "LAK": 4.68, "HSE06": 5.28}, {"member": "cell 7, site 87, from a later search, O 107 (In2Ga)", "note": "Its form lies over another that a wider search found at its site. Its form is of a sort that in HSE06 is almost never as stable as charge +1, except in Ga-rich films with no In. Its form relaxes to another structure in HSE06.", "r²SCAN": 3.0, "LAK": 2.73, "HSE06": 3.24}, {"member": "cell 8, site 135, O 127 (In3Ga)", "note": "Its form lies over another that a wider search found at its site. Its form is of a sort that in HSE06 is almost never as stable as charge +1, except in Ga-rich films with no In.", "r²SCAN": 2.29, "LAK": 2.2, "HSE06": 2.42}, {"member": "cell 8, site 169, O 82 (In2Ga)", "note": "Its form lies over another that a wider search found at its site. Its form is of a sort that in HSE06 is almost never as stable as charge +1, except in Ga-rich films with no In.", "r²SCAN": 5.16, "LAK": 4.89, "HSE06": 5.27}, {"member": "cell 8, site 73, O 106 (In3)", "note": "Its form is shallow in r²SCAN, and may ionise in a larger cell. Its form lies over another that a wider search found at its site. Its form is of a sort that in HSE06 is almost never as stable as charge +1, except in Ga-rich films with no In.", "r²SCAN": 4.17, "LAK": 3.89, "HSE06": 4.4}, {"member": "cell 8, site 73, from a later search, O 170 (InGa2)", "note": "Its form is shallow in r²SCAN, and may ionise in a larger cell. Its form is of a sort that in HSE06 is almost never as stable as charge +1, except in Ga-rich films with no In.", "r²SCAN": 5.84, "LAK": 5.4, "HSE06": 6.04}], "agreement": {"margin": 0.02, "all methods": {"on_each_member's_sign": {"agree": 33, "disagree": 0}, "on_each_pair's_order": {"agree": 490, "disagree": 16, "too_close_to_tell": 22}}, "LAK against r²SCAN": {"on_each_member's_sign": {"agree": 33, "disagree": 0}, "on_each_pair's_order": {"agree": 504, "disagree": 9, "too_close_to_tell": 15}, "mean_difference": -0.239, "mean_absolute_difference_as_percent_of_the_mean_size": 6.3, "mean_absolute_difference_in_changes_between_members_as_percent_of_their_mean_size": 9.7}, "HSE06 against r²SCAN": {"on_each_member's_sign": {"agree": 33, "disagree": 0}, "on_each_pair's_order": {"agree": 505, "disagree": 4, "too_close_to_tell": 19}, "mean_difference": 0.177, "mean_absolute_difference_as_percent_of_the_mean_size": 4.6, "mean_absolute_difference_in_changes_between_members_as_percent_of_their_mean_size": 5.8}}}, {"quantity": "the size of ¹⁷O's C_Q at the most changed O within 4 Å at charge +1, in MHz", "methods_and_checks": ["Plane-wave PAW DFT in VASP 6.6.1, with the potentials In_d, Ga_d_GW, Zn, O and H, at 450 eV, in a periodic amorphous cell of about 72 metal atoms, made self-consistent at the one k-point (¼, ¼, ¼). Each run begins with a rough one in PBEsol, which in a charged cell gives a BRMIX warning, as it starts from neutral atoms. Every run is a single point at a structure that r²SCAN relaxed in our DFT code, in a cell that a learned potential had quenched. A defect's structure is a minimum from a search about one site. It needn't be the lowest there, nor its charge the stable one. The cell has one defect for about 100 O, and a uniform background cancels any charge. Its O are matched to the perfect film's by the least movement, which also names any vacant site, and a distance from the defect is from the nearest of that site and its H. r²SCAN and LAK are meta-GGAs, and HSE06 is a screened hybrid. A quadrupole coupling, as NMR sees it, is C_Q = eQV_zz/h, where V_zz is the largest principal value in size of the electric field gradient at the nucleus, with the atoms at rest and no spin. η is that tensor's asymmetry, from 0 to 1, and near 1 the sign of C_Q means little. Q is 2.85783 for ²H, −25.58 for ¹⁷O, 772 for ¹¹⁵In, 107 for ⁷¹Ga and 122 for ⁶⁷Zn, in mb (Pyykkö, Mol. Phys. 116, 1328, 2018), the last good to 8%. The cores are frozen, so their polarisation is left out. The atoms described are any H, any hydroxyl's O, the nearest metal to any H on metal and, where electrons are trapped, the nearby metal or pair of metals whose spheres gain most s electrons in r²SCAN. Beside an H, those must also match the metals that hold the electrons in our DFT code. If that leaves no O or no metal, the most changed one is added, which is that within 4 Å whose 1s level the defect moves most, up or down. In, Ga and Zn count as bonded to O within 2.65, 2.35 and 2.5 Å, and to H within 2.45, 2.2 and 2.25, and H to O within 1.3. Against PySCF's r²SCAN with all electrons in 11 small molecules, the gradients at In, Ga and Zn were on average 10 to 12% too small with the usual potentials, and 2 to 4% with semicore ones, which free the next s and p shells. With either they were about 4% too small at O, and 3% too large at H. In four cells of amorphous InGaZnO₄, semicore potentials raised In's by 10%, Ga's by 9% and Zn's by 4%. No value here is corrected for that. In five defects' cells with the usual potentials, a cutoff of 600 eV or four k-points moved an element's in r²SCAN by under 1% on average. No larger cell was tried, and no second code has repeated a film. Against seven measured couplings of Zn, Ga and O in crystalline oxides and hydroxides, r²SCAN's median miss was 20%, which misses our bar of 15%, LAK's 20% and HSE06's 18%. r²SCAN's were 20 to 26% too small at three Ga, 43% at the one Zn, and up to 17% too large at three O. With semicore potentials, which we tried afterwards, its median miss was 18%. We found none at In or H, or in a film."], "members": [{"member": "cell 1, site 124, O 146 (InGa2)", "r²SCAN": 5.43, "LAK": 5.02, "HSE06": 5.73}, {"member": "cell 1, site 140, O 118 (In2Ga2)", "r²SCAN": 2.66, "LAK": 2.5, "HSE06": 2.81}, {"member": "cell 1, site 78, O 120 (In4)", "r²SCAN": 2.76, "LAK": 2.53, "HSE06": 2.97}, {"member": "cell 2, site 102, O 121 (In3)", "r²SCAN": 4.92, "LAK": 4.52, "HSE06": 5.22}, {"member": "cell 2, site 133, O 85 (Ga3)", "r²SCAN": 6.05, "LAK": 5.7, "HSE06": 6.21}, {"member": "cell 2, site 170, O 134 (In2Ga)", "r²SCAN": 5.14, "LAK": 4.91, "HSE06": 5.29}, {"member": "cell 3, site 111, O 83 (InGa2)", "note": "Its form leaves a lasting rearrangement of the film.", "r²SCAN": 4.4, "LAK": 4.07, "HSE06": 4.6}, {"member": "cell 3, site 149, O 107 (In2Ga)", "r²SCAN": 5.84, "LAK": 5.42, "HSE06": 6.1}, {"member": "cell 3, site 88, O 178 (In4)", "r²SCAN": 1.57, "LAK": 1.44, "HSE06": 1.68}, {"member": "cell 4, site 131, O 150 (In4)", "note": "Its form leaves a lasting rearrangement of the film.", "r²SCAN": 1.75, "LAK": 1.61, "HSE06": 1.84}, {"member": "cell 4, site 163, O 122 (In4)", "r²SCAN": 3.02, "LAK": 2.83, "HSE06": 3.16}, {"member": "cell 4, site 91, O 128 (In2Ga2)", "r²SCAN": 3.32, "LAK": 3.11, "HSE06": 3.51}, {"member": "cell 5, site 122, O 84 (Ga3)", "note": "Its form relaxes to another structure in HSE06.", "r²SCAN": 6.69, "LAK": 6.25, "HSE06": 6.94}, {"member": "cell 5, site 125, O 153 (In2Ga)", "r²SCAN": 6.11, "LAK": 5.79, "HSE06": 6.31}, {"member": "cell 5, site 135, O 160 (In3Ga)", "note": "Its form leaves a lasting rearrangement of the film.", "r²SCAN": 2.37, "LAK": 2.19, "HSE06": 2.51}, {"member": "cell 6, site 109, O 83 (Ga3)", "note": "Its form lies over another that a wider search found at its site.", "r²SCAN": 4.55, "LAK": 4.3, "HSE06": 4.63}, {"member": "cell 6, site 76, O 96 (In2Ga2)", "r²SCAN": 3.44, "LAK": 3.37, "HSE06": 3.47}, {"member": "cell 6, site 79, O 117 (In2Ga)", "r²SCAN": 6.4, "LAK": 5.94, "HSE06": 6.65}, {"member": "cell 7, site 116, O 151 (Ga3)", "r²SCAN": 4.66, "LAK": 4.48, "HSE06": 4.78}, {"member": "cell 7, site 74, O 74 (In2Ga)", "r²SCAN": 5.43, "LAK": 4.96, "HSE06": 5.7}, {"member": "cell 7, site 87, O 98 (InGa2)", "note": "Its form leaves a lasting rearrangement of the film.", "r²SCAN": 3.71, "LAK": 3.37, "HSE06": 3.9}, {"member": "cell 8, site 135, O 167 (In2Ga2)", "r²SCAN": 1.04, "LAK": 1.07, "HSE06": 1.06}, {"member": "cell 8, site 169, O 111 (In3Ga)", "r²SCAN": 2.74, "LAK": 2.59, "HSE06": 2.89}, {"member": "cell 8, site 73, O 161 (In3Ga)", "r²SCAN": 2.63, "LAK": 2.57, "HSE06": 2.68}], "agreement": {"margin": 0.02, "all methods": {"on_each_member's_sign": {"agree": 24, "disagree": 0}, "on_each_pair's_order": {"agree": 269, "disagree": 4, "too_close_to_tell": 3}}, "LAK against r²SCAN": {"on_each_member's_sign": {"agree": 24, "disagree": 0}, "on_each_pair's_order": {"agree": 270, "disagree": 2, "too_close_to_tell": 4}, "mean_difference": -0.254, "mean_absolute_difference_as_percent_of_the_mean_size": 6.4, "mean_absolute_difference_in_changes_between_members_as_percent_of_their_mean_size": 8.3}, "HSE06 against r²SCAN": {"on_each_member's_sign": {"agree": 24, "disagree": 0}, "on_each_pair's_order": {"agree": 273, "disagree": 1, "too_close_to_tell": 2}, "mean_difference": 0.167, "mean_absolute_difference_as_percent_of_the_mean_size": 4.1, "mean_absolute_difference_in_changes_between_members_as_percent_of_their_mean_size": 4.8}}}, {"quantity": "the size of ¹¹⁵In's C_Q at the nearest metal to an H on metal at charge +1, in MHz", "methods_and_checks": ["Plane-wave PAW DFT in VASP 6.6.1, with the potentials In_d, Ga_d_GW, Zn, O and H, at 450 eV, in a periodic amorphous cell of about 72 metal atoms, made self-consistent at the one k-point (¼, ¼, ¼). Each run begins with a rough one in PBEsol, which in a charged cell gives a BRMIX warning, as it starts from neutral atoms. Every run is a single point at a structure that r²SCAN relaxed in our DFT code, in a cell that a learned potential had quenched. A defect's structure is a minimum from a search about one site. It needn't be the lowest there, nor its charge the stable one. The cell has one defect for about 100 O, and a uniform background cancels any charge. Its O are matched to the perfect film's by the least movement, which also names any vacant site, and a distance from the defect is from the nearest of that site and its H. r²SCAN and LAK are meta-GGAs, and HSE06 is a screened hybrid. A quadrupole coupling, as NMR sees it, is C_Q = eQV_zz/h, where V_zz is the largest principal value in size of the electric field gradient at the nucleus, with the atoms at rest and no spin. η is that tensor's asymmetry, from 0 to 1, and near 1 the sign of C_Q means little. Q is 2.85783 for ²H, −25.58 for ¹⁷O, 772 for ¹¹⁵In, 107 for ⁷¹Ga and 122 for ⁶⁷Zn, in mb (Pyykkö, Mol. Phys. 116, 1328, 2018), the last good to 8%. The cores are frozen, so their polarisation is left out. The atoms described are any H, any hydroxyl's O, the nearest metal to any H on metal and, where electrons are trapped, the nearby metal or pair of metals whose spheres gain most s electrons in r²SCAN. Beside an H, those must also match the metals that hold the electrons in our DFT code. If that leaves no O or no metal, the most changed one is added, which is that within 4 Å whose 1s level the defect moves most, up or down. In, Ga and Zn count as bonded to O within 2.65, 2.35 and 2.5 Å, and to H within 2.45, 2.2 and 2.25, and H to O within 1.3. Against PySCF's r²SCAN with all electrons in 11 small molecules, the gradients at In, Ga and Zn were on average 10 to 12% too small with the usual potentials, and 2 to 4% with semicore ones, which free the next s and p shells. With either they were about 4% too small at O, and 3% too large at H. In four cells of amorphous InGaZnO₄, semicore potentials raised In's by 10%, Ga's by 9% and Zn's by 4%. No value here is corrected for that. In five defects' cells with the usual potentials, a cutoff of 600 eV or four k-points moved an element's in r²SCAN by under 1% on average. No larger cell was tried, and no second code has repeated a film. Against seven measured couplings of Zn, Ga and O in crystalline oxides and hydroxides, r²SCAN's median miss was 20%, which misses our bar of 15%, LAK's 20% and HSE06's 18%. r²SCAN's were 20 to 26% too small at three Ga, 43% at the one Zn, and up to 17% too large at three O. With semicore potentials, which we tried afterwards, its median miss was 18%. We found none at In or H, or in a film."], "members": [{"member": "cell 1, site 78, In 0 (5 O and 1 H)", "r²SCAN": 206.0, "LAK": 203.0, "HSE06": 212.0}, {"member": "cell 3, site 88, In 2 (5 O and 1 H)", "r²SCAN": 285.0, "LAK": 282.0, "HSE06": 298.0}, {"member": "cell 4, site 131, In 7 (5 O and 1 H)", "note": "Its form leaves a lasting rearrangement of the film.", "r²SCAN": 221.0, "LAK": 219.0, "HSE06": 231.0}, {"member": "cell 4, site 163, In 4 (4 O and 1 H)", "r²SCAN": 250.0, "LAK": 248.0, "HSE06": 263.0}, {"member": "cell 5, site 122, In 32 (4 O and 1 H)", "note": "Its form relaxes to another structure in HSE06.", "r²SCAN": 211.0, "LAK": 209.0, "HSE06": 222.0}, {"member": "cell 5, site 135, In 24 (3 O and 1 H)", "note": "Its form leaves a lasting rearrangement of the film.", "r²SCAN": 383.0, "LAK": 378.0, "HSE06": 401.0}, {"member": "cell 6, site 79, In 15 (4 O and 1 H)", "r²SCAN": 205.0, "LAK": 203.0, "HSE06": 215.0}], "agreement": {"margin": 2.0, "all methods": {"on_each_member's_sign": {"agree": 7, "disagree": 0}, "on_each_pair's_order": {"agree": 20, "disagree": 0, "too_close_to_tell": 1}}, "LAK against r²SCAN": {"on_each_member's_sign": {"agree": 7, "disagree": 0}, "on_each_pair's_order": {"agree": 20, "disagree": 0, "too_close_to_tell": 1}, "mean_difference": -2.71, "mean_absolute_difference_as_percent_of_the_mean_size": 1.1, "mean_absolute_difference_in_changes_between_members_as_percent_of_their_mean_size": 1.6}, "HSE06 against r²SCAN": {"on_each_member's_sign": {"agree": 7, "disagree": 0}, "on_each_pair's_order": {"agree": 20, "disagree": 0, "too_close_to_tell": 1}, "mean_difference": 11.6, "mean_absolute_difference_as_percent_of_the_mean_size": 4.6, "mean_absolute_difference_in_changes_between_members_as_percent_of_their_mean_size": 6.2}}}, {"quantity": "the size of ¹¹⁵In's C_Q at the nearest metal to an H on metal at charge −1 (with two electrons trapped on metals), in MHz", "methods_and_checks": ["Plane-wave PAW DFT in VASP 6.6.1, with the potentials In_d, Ga_d_GW, Zn, O and H, at 450 eV, in a periodic amorphous cell of about 72 metal atoms, made self-consistent at the one k-point (¼, ¼, ¼). Each run begins with a rough one in PBEsol, which in a charged cell gives a BRMIX warning, as it starts from neutral atoms. Every run is a single point at a structure that r²SCAN relaxed in our DFT code, in a cell that a learned potential had quenched. A defect's structure is a minimum from a search about one site. It needn't be the lowest there, nor its charge the stable one. The cell has one defect for about 100 O, and a uniform background cancels any charge. Its O are matched to the perfect film's by the least movement, which also names any vacant site, and a distance from the defect is from the nearest of that site and its H. r²SCAN and LAK are meta-GGAs, and HSE06 is a screened hybrid. A quadrupole coupling, as NMR sees it, is C_Q = eQV_zz/h, where V_zz is the largest principal value in size of the electric field gradient at the nucleus, with the atoms at rest and no spin. η is that tensor's asymmetry, from 0 to 1, and near 1 the sign of C_Q means little. Q is 2.85783 for ²H, −25.58 for ¹⁷O, 772 for ¹¹⁵In, 107 for ⁷¹Ga and 122 for ⁶⁷Zn, in mb (Pyykkö, Mol. Phys. 116, 1328, 2018), the last good to 8%. The cores are frozen, so their polarisation is left out. The atoms described are any H, any hydroxyl's O, the nearest metal to any H on metal and, where electrons are trapped, the nearby metal or pair of metals whose spheres gain most s electrons in r²SCAN. Beside an H, those must also match the metals that hold the electrons in our DFT code. If that leaves no O or no metal, the most changed one is added, which is that within 4 Å whose 1s level the defect moves most, up or down. In, Ga and Zn count as bonded to O within 2.65, 2.35 and 2.5 Å, and to H within 2.45, 2.2 and 2.25, and H to O within 1.3. Against PySCF's r²SCAN with all electrons in 11 small molecules, the gradients at In, Ga and Zn were on average 10 to 12% too small with the usual potentials, and 2 to 4% with semicore ones, which free the next s and p shells. With either they were about 4% too small at O, and 3% too large at H. In four cells of amorphous InGaZnO₄, semicore potentials raised In's by 10%, Ga's by 9% and Zn's by 4%. No value here is corrected for that. In five defects' cells with the usual potentials, a cutoff of 600 eV or four k-points moved an element's in r²SCAN by under 1% on average. No larger cell was tried, and no second code has repeated a film. Against seven measured couplings of Zn, Ga and O in crystalline oxides and hydroxides, r²SCAN's median miss was 20%, which misses our bar of 15%, LAK's 20% and HSE06's 18%. r²SCAN's were 20 to 26% too small at three Ga, 43% at the one Zn, and up to 17% too large at three O. With semicore potentials, which we tried afterwards, its median miss was 18%. We found none at In or H, or in a film."], "members": [{"member": "cell 1, site 78, In 32 (4 O and 1 H)", "note": "Its form is of a sort that in HSE06 is almost never as stable as charge +1, except in Ga-rich films with no In.", "r²SCAN": 269.0, "LAK": 267.0, "HSE06": 281.0}, {"member": "cell 2, site 102, from a later search, In 22 (4 O and 1 H)", "note": "Its form is shallow in r²SCAN, and may ionise in a larger cell. Its form lies over another that a wider search found at its site. Its form is of a sort that in HSE06 is almost never as stable as charge +1, except in Ga-rich films with no In. Its form relaxes to another structure in HSE06.", "r²SCAN": 192.0, "LAK": 193.0, "HSE06": 196.0}, {"member": "cell 2, site 170, from a later search, In 30 (5 O and 1 H)", "note": "Its form is shallow in r²SCAN, and may ionise in a larger cell. Its form lies over another that a wider search found at its site. Its form is of a sort that in HSE06 is almost never as stable as charge +1, except in Ga-rich films with no In.", "r²SCAN": 191.0, "LAK": 190.0, "HSE06": 199.0}, {"member": "cell 3, site 111, from a later search, In 13 (5 O and 1 H)", "note": "Its form is of a sort that in HSE06 is almost never as stable as charge +1, except in Ga-rich films with no In.", "r²SCAN": 111.0, "LAK": 112.0, "HSE06": 114.0}, {"member": "cell 3, site 88, In 2 (4 O and 1 H)", "note": "Its form is shallow in r²SCAN, and may ionise in a larger cell. Its form lies over another that a wider search found at its site. Its form is of a sort that in HSE06 is almost never as stable as charge +1, except in Ga-rich films with no In.", "r²SCAN": 339.0, "LAK": 335.0, "HSE06": 353.0}, {"member": "cell 3, site 88, from a later search, In 30 (4 O and 1 H)", "note": "Its form is shallow in r²SCAN, and may ionise in a larger cell. Its form is of a sort that in HSE06 is almost never as stable as charge +1, except in Ga-rich films with no In.", "r²SCAN": 183.0, "LAK": 182.0, "HSE06": 189.0}, {"member": "cell 4, site 163, In 4 (4 O and 1 H)", "note": "Its form is shallow in r²SCAN, and may ionise in a larger cell. Its form lies over another that a wider search found at its site. Its form is of a sort that in HSE06 is almost never as stable as charge +1, except in Ga-rich films with no In.", "r²SCAN": 340.0, "LAK": 337.0, "HSE06": 354.0}, {"member": "cell 4, site 163, from a later search, In 3 (4 O and 1 H)", "note": "Its form is of a sort that in HSE06 is almost never as stable as charge +1, except in Ga-rich films with no In.", "r²SCAN": 442.0, "LAK": 437.0, "HSE06": 463.0}, {"member": "cell 5, site 122, In 32 (4 O and 1 H)", "note": "Its form is shallow in r²SCAN, and may ionise in a larger cell. Its form is of a sort that in HSE06 is almost never as stable as charge +1, except in Ga-rich films with no In.", "r²SCAN": 270.0, "LAK": 266.0, "HSE06": 281.0}, {"member": "cell 6, site 79, In 29 (4 O and 1 H)", "note": "Its form is of a sort that in HSE06 is almost never as stable as charge +1, except in Ga-rich films with no In.", "r²SCAN": 233.0, "LAK": 229.0, "HSE06": 240.0}, {"member": "cell 7, site 74, from a later search, In 25 (5 O and 1 H)", "note": "Its form lies over another that a wider search found at its site. Its form is of a sort that in HSE06 is almost never as stable as charge +1, except in Ga-rich films with no In.", "r²SCAN": 297.0, "LAK": 294.0, "HSE06": 312.0}, {"member": "cell 8, site 73, from a later search, In 16 (4 O and 1 H)", "note": "Its form is shallow in r²SCAN, and may ionise in a larger cell. Its form is of a sort that in HSE06 is almost never as stable as charge +1, except in Ga-rich films with no In.", "r²SCAN": 435.0, "LAK": 428.0, "HSE06": 451.0}], "agreement": {"margin": 2.0, "all methods": {"on_each_member's_sign": {"agree": 12, "disagree": 0}, "on_each_pair's_order": {"agree": 63, "disagree": 1, "too_close_to_tell": 2}}, "LAK against r²SCAN": {"on_each_member's_sign": {"agree": 12, "disagree": 0}, "on_each_pair's_order": {"agree": 63, "disagree": 0, "too_close_to_tell": 3}, "mean_difference": -2.67, "mean_absolute_difference_as_percent_of_the_mean_size": 1.1, "mean_absolute_difference_in_changes_between_members_as_percent_of_their_mean_size": 2.3}, "HSE06 against r²SCAN": {"on_each_member's_sign": {"agree": 12, "disagree": 0}, "on_each_pair's_order": {"agree": 63, "disagree": 0, "too_close_to_tell": 3}, "mean_difference": 10.9, "mean_absolute_difference_as_percent_of_the_mean_size": 4.0, "mean_absolute_difference_in_changes_between_members_as_percent_of_their_mean_size": 5.4}}}]}